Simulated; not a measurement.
{"material": "Pb in Al at 800 K", "family": "solutes at the grain boundaries of a chip's metals", "design": {"metal": "Al", "solute": "Pb", "kelvin": 800}, "subject": "A solute's segregation to high-angle grain boundaries of a metal", "method": "The DFT code: r²SCAN with PAW at 420 eV and Gaussian smearing of 0.2 eV, extrapolated to none, with spin where the host is Ni, and a starting spin on solutes that may keep one. One solute lies in a cube of 108 atoms, or at one of three high-angle boundaries in a periodic bicrystal of 88 to 100. The learned potential PET-OMat (or PET-MAD, for O and F in Ni) picks up to four sites at each, and DFT relaxes them. The boundaries' widths, the harmonic vibrations and the thermal expansion come from such a potential. White and Coghlan's isotherm combines the sites. Each energy is corrected, from DFT's stress, for the strain that the cell would release if the grain could swell or the boundary widen. The boundary's stiffness is the potential's.", "check_against_measurements": {"summary": "Fourteen pairs, eleven in Cu or Ni and one each in Al, Pt and Nb, were compared with tracer diffusion, Auger spectra, microanalysis and boundary energies (among them Divinski and co-workers' on Ag, Bi, Ge and Ni in Cu), whose methods can differ by 0.3 eV, and by 0.9 for Fe in Cu. The change between two solutes, which was tested only in Cu and Ni, was 0.28 eV off, against 0.46 for predicting no change (in Cu alone, 0.27 against 0.34), with 17 of 18 large changes in the right direction, and our values were on average 0.2 eV too strong, and up to 0.5, or 0.7 for Co in Nb, a metal that isn't offered because one of our boundaries in it is unsound. The measured values were about 0.6 of ours, so the error grows with the strength, and none stronger than −1.1 eV was checked outside Fe. In Fe, which isn't offered, ten pairs did worse than predicting no change (0.55 against 0.35). Six more pairs, whose measurements are probably only bounds, came out 0.2 to 0.7 eV stronger than those, and nothing checks a solute in Ag, the deepest site or the added volume. The clean boundaries' energies, which the reports print, failed a check against hot metals (0.92 J/m² in Cu, against 0.63).", "properties": {"free energy of segregation to the boundaries": {"bar": "missed, with an error in a change of 0.28 eV on the fourteen pairs that we picked after seeing the measurements and before calculating, which is just at the bar and beats the 0.46 of predicting no change, and of 0.47 eV, with 12 of 18 large changes in the right direction, under the rules as first written, where predicting no change gives 0.39", "least_change_taken_as_resolved": "0.55 eV"}}, "failed": {"a clean boundary's energy": "an error in a change of 0.60 in the logarithm, against a bar of 0.30 and 0.50 for predicting no change"}}, "limits": "Three ordered boundaries stand for a polycrystal's. The sites fill independently, so solutes neither attract nor repel one another, beyond their own images 7 to 10 Å away. Whether the solute would dissolve or precipitate isn't tested. A site is set aside if the boundary rebuilds around it and stays so without the solute. In the small cell one grain can slide about 1 Å towards a solute. Such sites are kept, and their number is rough. A solute with no preference comes out near −0.05 eV, since the sites that are counted can make several monolayers. A solute with spin starts from one state in each cell, and no lower one is sought. In test cells of non-magnetic metals, of which only Cu's had a grain boundary, other starts lowered none by more than 0.13 eV, except Co in Au (0.7 eV).", "values": [{"property": "volume that one dissolved atom adds", "value": 16.913, "unit": "Å³"}, {"property": "free energy of segregation to the boundaries", "value": -0.914, "unit": "eV"}, {"property": "segregation energy at the deepest site that was calculated", "value": -1.32, "unit": "eV"}], "free_energy_of_segregation_eV_by_kelvin": {"400": -0.962, "500": -0.953, "600": -0.942, "700": -0.928, "800": -0.914, "900": -0.899}, "report": "Al is fcc here, with a = 3.993 Å and a bulk modulus of 92 GPa.\nIn the grain, Pb (in place of one Al, 12 neighbours at 2.94 Å and the next at 3.99) changes the volume by +16.91 Å³, or +106% of one Al atom's. The learned potential PET-OMat relaxed that cell, and r²SCAN relaxed it further.\nThe energy to move one Pb from the grain to each site, without vibrations, so that a negative one attracts it. The learned potential PET-OMat picked and first relaxed these sites, and r²SCAN in the DFT code relaxed them further wherever its forces asked for that. A site's number names a place in that clean boundary, and is the same for every solute in this metal. Its count can take in other sites that are nearly alike.\n  Σ5(210) tilt, clean 0.66 J/m² at 0 K:\n    -1.32 eV, counted as 5.6 sites/nm² (in place of one Al, 0.0 Å from site 2, 12 neighbours at 3.02–3.16 Å and the next at 3.99)\n    -0.94 eV, counted as 11.2 sites/nm² (in place of one Al, 0.5 Å from site 3, 12 neighbours at 2.91–3.49 Å and the next at 3.78)\n    -0.76 eV, counted as 5.6 sites/nm² (in place of one Al, 0.2 Å from site 1, with like sites only 2.54 Å apart, 10 neighbours at 2.64–3.26 Å and the next at 3.88)\n  Σ9(221) tilt, clean 0.61 J/m² at 0 K:\n    -1.04 eV, counted as 4.2 sites/nm² (in place of one Al, 0.5 Å from site 5, with like sites only 2.82 Å apart, 14 neighbours at 2.96–3.39 Å and the next at 4.17)\n    -0.98 eV, counted as 4.2 sites/nm² (in place of one Al, 0.5 Å from site 4, with like sites only 2.82 Å apart, 14 neighbours at 2.93–3.39 Å and the next at 4.22)\n    -0.81 eV, counted as 4.2 sites/nm² (in place of one Al, 0.2 Å from site 3, with like sites only 2.82 Å apart, 8 neighbours at 2.72–3.08 Å and the next at 3.43)\n    Sites set aside, since the metal stayed rebuilt in the potential once the solute was gone: 1.\n  Σ5(100) twist, clean 0.49 J/m² at 0 K:\n    -0.83 eV, counted as 5.0 sites/nm² (in place of one Al, 0.1 Å from site 2, 12 neighbours at 2.98–3.09 Å and the next at 3.94)\n    -0.66 eV, counted as 20.1 sites/nm² (in place of one Al, 0.2 Å from site 1, with like sites only 2.62 Å apart, 11 neighbours at 2.74–3.36 Å and the next at 3.73)\n    -0.08 eV, counted as 20.1 sites/nm² (in place of one Al, 0.3 Å from site 3, with like sites only 2.79 Å apart, 12 neighbours at 2.85–3.11 Å and the next at 3.82)\nTo the three boundaries together, at 800 K and a quarter of a monolayer, the free energy of segregation is -0.91 eV. It would be -0.97 without the vibrations and thermal expansion, which are the learned potential's, on the structures that it relaxed.\nThe isotherm gives every solute a lone atom's energy, even on neighbouring sites. If only every second one could fill where like sites are marked as close, and no site but those listed, the free energy would be -0.87 eV.", "cells": [{"cell": "clean grain", "dft_version": "0.2.0", "k_mesh": [8, 8, 8], "energy_eV": -58364.29508489518, "stress_GPa": [[-0.036, 0.0, -0.0], [0.0, -0.036, 0.0], [-0.0, 0.0, -0.036]], "total_site_moment_bohr_magnetons": 0.0, "start_made_by": "the ideal lattice", "start_angstrom": {"symbols": ["Al", "Al", "Al", "Al", "Al", "Al", "Al", "Al", "Al", "Al", "Al", "Al", "Al", "Al", "Al", "Al", "Al", "Al", "Al", "Al", "Al", "Al", "Al", "Al", "Al", "Al", "Al", "Al", "Al", "Al", "Al", "Al", "Al", "Al", "Al", "Al", "Al", "Al", "Al", "Al", "Al", "Al", "Al", "Al", "Al", "Al", "Al", "Al", "Al", "Al", "Al", "Al", "Al", "Al", "Al", "Al", "Al", "Al", "Al", "Al", "Al", "Al", "Al", "Al", "Al", "Al", "Al", "Al", "Al", "Al", "Al", "Al", "Al", "Al", "Al", "Al", "Al", "Al", "Al", "Al", "Al", "Al", "Al", "Al", "Al", "Al", "Al", "Al", "Al", "Al", "Al", "Al", "Al", "Al", "Al", "Al", "Al", "Al", "Al", "Al", "Al", "Al", "Al", "Al", "Al", "Al", "Al", "Al"], "cell": [[11.9796, 0.0, 0.0], [0.0, 11.9796, 0.0], [0.0, 0.0, 11.9796]], "positions": [[0.0, 0.0, 0.0], [0.0, 1.9966, 1.9966], [1.9966, 0.0, 1.9966], [1.9966, 1.9966, 0.0], [0.0, 0.0, 3.9932], [0.0, 1.9966, 5.9898], [1.9966, 0.0, 5.9898], [1.9966, 1.9966, 3.9932], [0.0, 0.0, 7.9864], [0.0, 1.9966, 9.983], [1.9966, 0.0, 9.983], [1.9966, 1.9966, 7.9864], [0.0, 3.9932, 0.0], [0.0, 5.9898, 1.9966], [1.9966, 3.9932, 1.9966], [1.9966, 5.9898, 0.0], [0.0, 3.9932, 3.9932], [0.0, 5.9898, 5.9898], [1.9966, 3.9932, 5.9898], [1.9966, 5.9898, 3.9932], [0.0, 3.9932, 7.9864], [0.0, 5.9898, 9.983], [1.9966, 3.9932, 9.983], [1.9966, 5.9898, 7.9864], [0.0, 7.9864, 0.0], [0.0, 9.983, 1.9966], [1.9966, 7.9864, 1.9966], [1.9966, 9.983, 0.0], [0.0, 7.9864, 3.9932], [0.0, 9.983, 5.9898], [1.9966, 7.9864, 5.9898], [1.9966, 9.983, 3.9932], [0.0, 7.9864, 7.9864], [0.0, 9.983, 9.983], [1.9966, 7.9864, 9.983], [1.9966, 9.983, 7.9864], [3.9932, 0.0, 0.0], [3.9932, 1.9966, 1.9966], [5.9898, 0.0, 1.9966], [5.9898, 1.9966, 0.0], [3.9932, 0.0, 3.9932], [3.9932, 1.9966, 5.9898], [5.9898, 0.0, 5.9898], [5.9898, 1.9966, 3.9932], [3.9932, 0.0, 7.9864], [3.9932, 1.9966, 9.983], [5.9898, 0.0, 9.983], [5.9898, 1.9966, 7.9864], [3.9932, 3.9932, 0.0], [3.9932, 5.9898, 1.9966], [5.9898, 3.9932, 1.9966], [5.9898, 5.9898, 0.0], [3.9932, 3.9932, 3.9932], [3.9932, 5.9898, 5.9898], [5.9898, 3.9932, 5.9898], [5.9898, 5.9898, 3.9932], [3.9932, 3.9932, 7.9864], [3.9932, 5.9898, 9.983], [5.9898, 3.9932, 9.983], [5.9898, 5.9898, 7.9864], [3.9932, 7.9864, 0.0], [3.9932, 9.983, 1.9966], [5.9898, 7.9864, 1.9966], [5.9898, 9.983, 0.0], [3.9932, 7.9864, 3.9932], [3.9932, 9.983, 5.9898], [5.9898, 7.9864, 5.9898], [5.9898, 9.983, 3.9932], [3.9932, 7.9864, 7.9864], [3.9932, 9.983, 9.983], [5.9898, 7.9864, 9.983], [5.9898, 9.983, 7.9864], [7.9864, 0.0, 0.0], [7.9864, 1.9966, 1.9966], [9.983, 0.0, 1.9966], [9.983, 1.9966, 0.0], [7.9864, 0.0, 3.9932], [7.9864, 1.9966, 5.9898], [9.983, 0.0, 5.9898], [9.983, 1.9966, 3.9932], [7.9864, 0.0, 7.9864], [7.9864, 1.9966, 9.983], [9.983, 0.0, 9.983], [9.983, 1.9966, 7.9864], [7.9864, 3.9932, 0.0], [7.9864, 5.9898, 1.9966], [9.983, 3.9932, 1.9966], [9.983, 5.9898, 0.0], [7.9864, 3.9932, 3.9932], [7.9864, 5.9898, 5.9898], [9.983, 3.9932, 5.9898], [9.983, 5.9898, 3.9932], [7.9864, 3.9932, 7.9864], [7.9864, 5.9898, 9.983], [9.983, 3.9932, 9.983], [9.983, 5.9898, 7.9864], [7.9864, 7.9864, 0.0], [7.9864, 9.983, 1.9966], [9.983, 7.9864, 1.9966], [9.983, 9.983, 0.0], [7.9864, 7.9864, 3.9932], [7.9864, 9.983, 5.9898], [9.983, 7.9864, 5.9898], [9.983, 9.983, 3.9932], [7.9864, 7.9864, 7.9864], [7.9864, 9.983, 9.983], [9.983, 7.9864, 9.983], [9.983, 9.983, 7.9864]]}, "relaxed_by_dft_angstrom": {"symbols": ["Al", "Al", "Al", "Al", "Al", "Al", "Al", "Al", "Al", "Al", "Al", "Al", "Al", "Al", "Al", "Al", "Al", "Al", "Al", "Al", "Al", "Al", "Al", "Al", "Al", "Al", "Al", "Al", "Al", "Al", "Al", "Al", "Al", "Al", "Al", "Al", "Al", "Al", "Al", "Al", "Al", "Al", "Al", "Al", "Al", "Al", "Al", "Al", "Al", "Al", "Al", "Al", "Al", "Al", "Al", "Al", "Al", "Al", "Al", "Al", "Al", "Al", "Al", "Al", "Al", "Al", "Al", "Al", "Al", "Al", "Al", "Al", "Al", "Al", "Al", "Al", "Al", "Al", "Al", "Al", "Al", "Al", "Al", "Al", "Al", "Al", "Al", "Al", "Al", "Al", "Al", "Al", "Al", "Al", "Al", "Al", "Al", "Al", "Al", "Al", "Al", "Al", "Al", "Al", "Al", "Al", "Al", "Al"], "cell": [[11.9796, 0.0, 0.0], [0.0, 11.9796, 0.0], [0.0, 0.0, 11.9796]], "positions": [[0.0, 0.0, -0.0], [0.0, 1.9966, 1.9966], [1.9966, 0.0, 1.9966], [1.9966, 1.9966, -0.0], [0.0, 0.0, 3.9932], [0.0, 1.9966, 5.9898], [1.9966, 0.0, 5.9898], [1.9966, 1.9966, 3.9932], [0.0, 0.0, 7.9864], [0.0, 1.9966, 9.983], [1.9966, 0.0, 9.983], [1.9966, 1.9966, 7.9864], [0.0, 3.9932, -0.0], [0.0, 5.9898, 1.9966], [1.9966, 3.9932, 1.9966], [1.9966, 5.9898, -0.0], [0.0, 3.9932, 3.9932], [0.0, 5.9898, 5.9898], [1.9966, 3.9932, 5.9898], [1.9966, 5.9898, 3.9932], [0.0, 3.9932, 7.9864], [0.0, 5.9898, 9.983], [1.9966, 3.9932, 9.983], [1.9966, 5.9898, 7.9864], [0.0, 7.9864, -0.0], [0.0, 9.983, 1.9966], [1.9966, 7.9864, 1.9966], [1.9966, 9.983, -0.0], [0.0, 7.9864, 3.9932], [0.0, 9.983, 5.9898], [1.9966, 7.9864, 5.9898], [1.9966, 9.983, 3.9932], [0.0, 7.9864, 7.9864], [0.0, 9.983, 9.983], [1.9966, 7.9864, 9.983], [1.9966, 9.983, 7.9864], [3.9932, 0.0, -0.0], [3.9932, 1.9966, 1.9966], [5.9898, 0.0, 1.9966], [5.9898, 1.9966, -0.0], [3.9932, 0.0, 3.9932], [3.9932, 1.9966, 5.9898], [5.9898, 0.0, 5.9898], [5.9898, 1.9966, 3.9932], [3.9932, 0.0, 7.9864], [3.9932, 1.9966, 9.983], [5.9898, 0.0, 9.983], [5.9898, 1.9966, 7.9864], [3.9932, 3.9932, -0.0], [3.9932, 5.9898, 1.9966], [5.9898, 3.9932, 1.9966], [5.9898, 5.9898, -0.0], [3.9932, 3.9932, 3.9932], [3.9932, 5.9898, 5.9898], [5.9898, 3.9932, 5.9898], [5.9898, 5.9898, 3.9932], [3.9932, 3.9932, 7.9864], [3.9932, 5.9898, 9.983], [5.9898, 3.9932, 9.983], [5.9898, 5.9898, 7.9864], [3.9932, 7.9864, -0.0], [3.9932, 9.983, 1.9966], [5.9898, 7.9864, 1.9966], [5.9898, 9.983, -0.0], [3.9932, 7.9864, 3.9932], [3.9932, 9.983, 5.9898], [5.9898, 7.9864, 5.9898], [5.9898, 9.983, 3.9932], [3.9932, 7.9864, 7.9864], [3.9932, 9.983, 9.983], [5.9898, 7.9864, 9.983], [5.9898, 9.983, 7.9864], [7.9864, 0.0, -0.0], [7.9864, 1.9966, 1.9966], [9.983, 0.0, 1.9966], [9.983, 1.9966, -0.0], [7.9864, 0.0, 3.9932], [7.9864, 1.9966, 5.9898], [9.983, 0.0, 5.9898], [9.983, 1.9966, 3.9932], [7.9864, 0.0, 7.9864], [7.9864, 1.9966, 9.983], [9.983, 0.0, 9.983], [9.983, 1.9966, 7.9864], [7.9864, 3.9932, -0.0], [7.9864, 5.9898, 1.9966], [9.983, 3.9932, 1.9966], [9.983, 5.9898, -0.0], [7.9864, 3.9932, 3.9932], [7.9864, 5.9898, 5.9898], [9.983, 3.9932, 5.9898], [9.983, 5.9898, 3.9932], [7.9864, 3.9932, 7.9864], [7.9864, 5.9898, 9.983], [9.983, 3.9932, 9.983], [9.983, 5.9898, 7.9864], [7.9864, 7.9864, -0.0], [7.9864, 9.983, 1.9966], [9.983, 7.9864, 1.9966], [9.983, 9.983, -0.0], [7.9864, 7.9864, 3.9932], [7.9864, 9.983, 5.9898], [9.983, 7.9864, 5.9898], [9.983, 9.983, 3.9932], [7.9864, 7.9864, 7.9864], [7.9864, 9.983, 9.983], [9.983, 7.9864, 9.983], [9.983, 9.983, 7.9864]]}}, {"cell": "grain with one Pb", "site": "in place of one Al, 12 neighbours at 2.94 Å and the next at 3.99", "energy_from_the_grain_eV": 0.0, "k_mesh": [8, 8, 8], "energy_eV": -69742.82505422154, "stress_GPa": [[-0.9391, 0.0, -0.0], [0.0, -0.9391, -0.0], [-0.0, -0.0, -0.9391]], "total_site_moment_bohr_magnetons": 0.0, "start_made_by": "relaxation in the learned potential PET-OMat", "start_angstrom": {"symbols": ["Pb", "Al", "Al", "Al", "Al", "Al", "Al", "Al", "Al", "Al", "Al", "Al", "Al", "Al", "Al", "Al", "Al", "Al", "Al", "Al", "Al", "Al", "Al", "Al", "Al", "Al", "Al", "Al", "Al", "Al", "Al", "Al", "Al", "Al", "Al", "Al", "Al", "Al", "Al", "Al", "Al", "Al", "Al", "Al", "Al", "Al", "Al", "Al", "Al", "Al", "Al", "Al", "Al", "Al", "Al", "Al", "Al", "Al", "Al", "Al", "Al", "Al", "Al", "Al", "Al", "Al", "Al", "Al", "Al", "Al", "Al", "Al", "Al", "Al", "Al", "Al", "Al", "Al", "Al", "Al", "Al", "Al", "Al", "Al", "Al", "Al", "Al", "Al", "Al", "Al", "Al", "Al", "Al", "Al", "Al", "Al", "Al", "Al", "Al", "Al", "Al", "Al", "Al", "Al", "Al", "Al", "Al", "Al"], "cell": [[11.9796, 0.0, 0.0], [0.0, 11.9796, 0.0], [0.0, 0.0, 11.9796]], "positions": [[0.001142, 0.002503, 0.005775], [0.001142, 2.088715, 2.091987], [2.087354, 0.002503, 2.091987], [2.087354, 2.088715, 0.005775], [0.001142, 0.002503, 3.980026], [0.001142, 1.994704, 5.995575], [1.993342, 0.002503, 5.995575], [2.011791, 2.013152, 4.020345], [0.001142, 0.002503, 8.011124], [0.001142, 2.088715, 9.899163], [2.087354, 0.002503, 9.899163], [2.011791, 2.013152, 7.970806], [0.001142, 3.976754, 0.005775], [0.001142, 5.992303, 1.997976], [2.011791, 4.017073, 2.016424], [1.993342, 5.992303, 0.005775], [0.001142, 4.02668, 4.029952], [0.001142, 5.992303, 5.995575], [2.004749, 4.002598, 5.995575], [2.004749, 5.992303, 4.00587], [0.001142, 4.02668, 7.961198], [0.001142, 5.992303, 9.993174], [2.011791, 4.017073, 9.974726], [2.004749, 5.992303, 7.98528], [0.001142, 8.007852, 0.005775], [0.001142, 9.895891, 2.091987], [2.011791, 7.967534, 2.016424], [2.087354, 9.895891, 0.005775], [0.001142, 7.957926, 4.029952], [0.001142, 9.989902, 5.995575], [2.004749, 7.982008, 5.995575], [2.011791, 9.971454, 4.020345], [0.001142, 7.957926, 7.961198], [0.001142, 9.895891, 9.899163], [2.011791, 7.967534, 9.974726], [2.011791, 9.971454, 7.970806], [3.975392, 0.002503, 0.005775], [4.015711, 2.013152, 2.016424], [5.990942, 0.002503, 1.997976], [5.990942, 1.994704, 0.005775], [4.025319, 0.002503, 4.029952], [4.001236, 2.006111, 5.995575], [5.990942, 0.002503, 5.995575], [5.990942, 2.006111, 4.00587], [4.025319, 0.002503, 7.961198], [4.015711, 2.013152, 9.974726], [5.990942, 0.002503, 9.993174], [5.990942, 2.006111, 7.98528], [4.025319, 4.02668, 0.005775], [4.001236, 5.992303, 2.009383], [5.990942, 4.002598, 2.009383], [5.990942, 5.992303, 0.005775], [3.999899, 4.00126, 4.004532], [3.996862, 5.992303, 5.995575], [5.990942, 3.998223, 5.995575], [5.990942, 5.992303, 4.001495], [3.999899, 4.00126, 7.986618], [4.001236, 5.992303, 9.981767], [5.990942, 4.002598, 9.981767], [5.990942, 5.992303, 7.989655], [4.025319, 7.957926, 0.005775], [4.015711, 9.971454, 2.016424], [5.990942, 7.982008, 2.009383], [5.990942, 9.989902, 0.005775], [3.999899, 7.983346, 4.004532], [4.001236, 9.978495, 5.995575], [5.990942, 7.986383, 5.995575], [5.990942, 9.978495, 4.00587], [3.999899, 7.983346, 7.986618], [4.015711, 9.971454, 9.974726], [5.990942, 7.982008, 9.981767], [5.990942, 9.978495, 7.98528], [8.006491, 0.002503, 0.005775], [7.966172, 2.013152, 2.016424], [9.894529, 0.002503, 2.091987], [9.894529, 2.088715, 0.005775], [7.956564, 0.002503, 4.029952], [7.980647, 2.006111, 5.995575], [9.988541, 0.002503, 5.995575], [9.970092, 2.013152, 4.020345], [7.956564, 0.002503, 7.961198], [7.966172, 2.013152, 9.974726], [9.894529, 0.002503, 9.899163], [9.970092, 2.013152, 7.970806], [7.956564, 4.02668, 0.005775], [7.980647, 5.992303, 2.009383], [9.970092, 4.017073, 2.016424], [9.988541, 5.992303, 0.005775], [7.981984, 4.00126, 4.004532], [7.985021, 5.992303, 5.995575], [9.977134, 4.002598, 5.995575], [9.977134, 5.992303, 4.00587], [7.981984, 4.00126, 7.986618], [7.980647, 5.992303, 9.981767], [9.970092, 4.017073, 9.974726], [9.977134, 5.992303, 7.98528], [7.956564, 7.957926, 0.005775], [7.966172, 9.971454, 2.016424], [9.970092, 7.967534, 2.016424], [9.894529, 9.895891, 0.005775], [7.981984, 7.983346, 4.004532], [7.980647, 9.978495, 5.995575], [9.977134, 7.982008, 5.995575], [9.970092, 9.971454, 4.020345], [7.981984, 7.983346, 7.986618], [7.966172, 9.971454, 9.974726], [9.970092, 7.967534, 9.974726], [9.970092, 9.971454, 7.970806]]}, "relaxed_by_dft_angstrom": {"symbols": ["Pb", "Al", "Al", "Al", "Al", "Al", "Al", "Al", "Al", "Al", "Al", "Al", "Al", "Al", "Al", "Al", "Al", "Al", "Al", "Al", "Al", "Al", "Al", "Al", "Al", "Al", "Al", "Al", "Al", "Al", "Al", "Al", "Al", "Al", "Al", "Al", "Al", "Al", "Al", "Al", "Al", "Al", "Al", "Al", "Al", "Al", "Al", "Al", "Al", "Al", "Al", "Al", "Al", "Al", "Al", "Al", "Al", "Al", "Al", "Al", "Al", "Al", "Al", "Al", "Al", "Al", "Al", "Al", "Al", "Al", "Al", "Al", "Al", "Al", "Al", "Al", "Al", "Al", "Al", "Al", "Al", "Al", "Al", "Al", "Al", "Al", "Al", "Al", "Al", "Al", "Al", "Al", "Al", "Al", "Al", "Al", "Al", "Al", "Al", "Al", "Al", "Al", "Al", "Al", "Al", "Al", "Al", "Al"], "cell": [[11.9796, 0.0, 0.0], [0.0, 11.9796, 0.0], [0.0, 0.0, 11.9796]], "positions": [[0.001142, 0.002503, 0.005775], [0.001142, 2.082643, 2.085915], [2.081282, 0.002503, 2.085915], [2.081282, 2.082643, 0.005775], [0.001142, 0.002503, 3.998026], [0.001142, 2.001045, 5.995575], [1.999683, 0.002503, 5.995575], [2.010625, 2.011986, 4.016892], [0.001142, 0.002503, 7.993124], [0.001142, 2.082643, 9.905235], [2.081282, 0.002503, 9.905235], [2.010625, 2.011986, 7.974258], [0.001142, 3.994754, 0.005775], [0.001142, 5.992303, 2.004317], [2.010625, 4.01362, 2.015258], [1.999683, 5.992303, 0.005775], [0.001142, 4.018043, 4.021315], [0.001142, 5.992303, 5.995575], [2.00266, 4.001817, 5.995575], [2.00266, 5.992303, 4.005089], [0.001142, 4.018043, 7.969835], [0.001142, 5.992303, 9.986833], [2.010625, 4.01362, 9.975892], [2.00266, 5.992303, 7.986061], [0.001142, 7.989852, 0.005775], [0.001142, 9.901963, 2.085915], [2.010625, 7.970986, 2.015258], [2.081282, 9.901963, 0.005775], [0.001142, 7.966563, 4.021315], [0.001142, 9.983561, 5.995575], [2.00266, 7.982789, 5.995575], [2.010625, 9.97262, 4.016892], [0.001142, 7.966563, 7.969835], [0.001142, 9.901963, 9.905235], [2.010625, 7.970986, 9.975892], [2.010625, 9.97262, 7.974258], [3.993392, 0.002503, 0.005775], [4.012259, 2.011986, 2.015258], [5.990942, 0.002503, 2.004317], [5.990942, 2.001045, 0.005775], [4.016681, 0.002503, 4.021315], [4.000455, 2.004021, 5.995575], [5.990942, 0.002503, 5.995575], [5.990942, 2.004021, 4.005089], [4.016681, 0.002503, 7.969835], [4.012259, 2.011986, 9.975892], [5.990942, 0.002503, 9.986833], [5.990942, 2.004021, 7.986061], [4.016681, 4.018043, 0.005775], [4.000455, 5.992303, 2.007293], [5.990942, 4.001817, 2.007293], [5.990942, 5.992303, 0.005775], [3.999719, 4.00108, 4.004352], [3.997103, 5.992303, 5.995575], [5.990942, 3.998464, 5.995575], [5.990942, 5.992303, 4.001736], [3.999719, 4.00108, 7.986798], [4.000455, 5.992303, 9.983857], [5.990942, 4.001817, 9.983857], [5.990942, 5.992303, 7.989414], [4.016681, 7.966563, 0.005775], [4.012259, 9.97262, 2.015258], [5.990942, 7.982789, 2.007293], [5.990942, 9.983561, 0.005775], [3.999719, 7.983526, 4.004352], [4.000455, 9.980585, 5.995575], [5.990942, 7.986142, 5.995575], [5.990942, 9.980585, 4.005089], [3.999719, 7.983526, 7.986798], [4.012259, 9.97262, 9.975892], [5.990942, 7.982789, 9.983857], [5.990942, 9.980585, 7.986061], [7.988491, 0.002503, 0.005775], [7.969625, 2.011986, 2.015258], [9.900601, 0.002503, 2.085915], [9.900601, 2.082643, 0.005775], [7.965202, 0.002503, 4.021315], [7.981428, 2.004021, 5.995575], [9.9822, 0.002503, 5.995575], [9.971259, 2.011986, 4.016892], [7.965202, 0.002503, 7.969835], [7.969625, 2.011986, 9.975892], [9.900601, 0.002503, 9.905235], [9.971259, 2.011986, 7.974258], [7.965202, 4.018043, 0.005775], [7.981428, 5.992303, 2.007293], [9.971259, 4.01362, 2.015258], [9.9822, 5.992303, 0.005775], [7.982164, 4.00108, 4.004352], [7.98478, 5.992303, 5.995575], [9.979223, 4.001817, 5.995575], [9.979223, 5.992303, 4.005089], [7.982164, 4.00108, 7.986798], [7.981428, 5.992303, 9.983857], [9.971259, 4.01362, 9.975892], [9.979223, 5.992303, 7.986061], [7.965202, 7.966563, 0.005775], [7.969625, 9.97262, 2.015258], [9.971259, 7.970986, 2.015258], [9.900601, 9.901963, 0.005775], [7.982164, 7.983526, 4.004352], [7.981428, 9.980585, 5.995575], [9.979223, 7.982789, 5.995575], [9.971259, 9.97262, 4.016892], [7.982164, 7.983526, 7.986798], [7.969625, 9.97262, 9.975892], [9.971259, 7.970986, 9.975892], [9.971259, 9.97262, 7.974258]]}}, {"cell": "clean Σ5(210) tilt boundary", "dft_version": "0.2.0", "k_mesh": [6, 6, 3], "energy_eV": -47550.19484533505, "stress_GPa": [[1.1474, -0.0081, -0.0305], [-0.0081, 1.0438, -0.0202], [-0.0305, -0.0202, -0.1638]], "total_site_moment_bohr_magnetons": 0.0, "start_made_by": "relaxation in the learned potential PET-OMat", "start_angstrom": {"symbols": ["Al", "Al", "Al", "Al", "Al", "Al", "Al", "Al", "Al", "Al", "Al", "Al", "Al", "Al", "Al", "Al", "Al", "Al", "Al", "Al", "Al", "Al", "Al", "Al", "Al", "Al", "Al", "Al", "Al", "Al", "Al", "Al", "Al", "Al", "Al", "Al", "Al", "Al", "Al", "Al", "Al", "Al", "Al", "Al", "Al", "Al", "Al", "Al", "Al", "Al", "Al", "Al", "Al", "Al", "Al", "Al", "Al", "Al", "Al", "Al", "Al", "Al", "Al", "Al", "Al", "Al", "Al", "Al", "Al", "Al", "Al", "Al", "Al", "Al", "Al", "Al", "Al", "Al", "Al", "Al", "Al", "Al", "Al", "Al", "Al", "Al", "Al", "Al"], "cell": [[7.9864, 0.0, 0.0], [0.0, 8.929067, 0.0], [1.963323, -0.967316, 20.647925]], "positions": [[3.969121, 7.983656, 16.327994], [3.970422, 5.319845, 17.03033], [1.972177, 7.093885, 17.963649], [1.97211, 4.444408, 18.904418], [3.968736, 6.201106, 19.753597], [9.958331, -0.945847, 20.659217], [2.005004, 1.803582, 0.916911], [4.00163, 3.560279, 1.76609], [4.001562, 0.910802, 2.706859], [2.003317, 2.684842, 3.640178], [2.004619, 0.021032, 4.342514], [1.979569, 6.159783, 15.052795], [3.98274, 8.010216, 13.777139], [1.985715, 0.882248, 13.066823], [1.986866, 7.1207, 12.142896], [3.984285, 0.014464, 11.191094], [7.97837, 6.23461, 10.335254], [1.989455, 7.990224, 9.479414], [3.986874, 0.883988, 8.527612], [3.988024, 7.122439, 7.603685], [1.990999, -0.005528, 6.893369], [3.99417, 1.844905, 5.617713], [5.965721, 3.519122, 16.327994], [5.967022, 0.855312, 17.03033], [3.968777, 2.629352, 17.963649], [3.96871, -0.020125, 18.904418], [5.965336, 1.736572, 19.753597], [3.968531, 3.518686, 20.659217], [4.001604, 6.268115, 0.916911], [5.99823, 8.024813, 1.76609], [5.998162, 5.375336, 2.706859], [3.999917, 7.149376, 3.640178], [4.001219, 4.485565, 4.342514], [3.976169, 1.695249, 15.052795], [5.97934, 3.545683, 13.777139], [3.982315, 5.346782, 13.066823], [3.983466, 2.656167, 12.142896], [5.980885, 4.478997, 11.191094], [1.98857, 1.770077, 10.335254], [3.986055, 3.52569, 9.479414], [5.983474, 5.348521, 8.527612], [5.984624, 2.657906, 7.603685], [3.987599, 4.459005, 6.893369], [5.99077, 6.309438, 5.617713], [7.962321, 7.983656, 16.327994], [7.963622, 5.319845, 17.03033], [5.965377, 7.093885, 17.963649], [5.96531, 4.444408, 18.904418], [7.961936, 6.201106, 19.753597], [5.965131, -0.945847, 20.659217], [5.998204, 1.803582, 0.916911], [7.99483, 3.560279, 1.76609], [7.994762, 0.910802, 2.706859], [5.996517, 2.684842, 3.640178], [5.997819, 0.021032, 4.342514], [5.972769, 6.159783, 15.052795], [7.97594, 8.010216, 13.777139], [5.978915, 0.882248, 13.066823], [5.980066, 7.1207, 12.142896], [7.977485, 0.014464, 11.191094], [3.98517, 6.23461, 10.335254], [5.982655, 7.990224, 9.479414], [7.980074, 0.883988, 8.527612], [7.981224, 7.122439, 7.603685], [5.984199, -0.005528, 6.893369], [7.98737, 1.844905, 5.617713], [1.972521, 3.519122, 16.327994], [1.973822, 0.855312, 17.03033], [7.961977, 2.629352, 17.963649], [7.96191, -0.020125, 18.904418], [1.972136, 1.736572, 19.753597], [7.961731, 3.518686, 20.659217], [7.994804, 6.268115, 0.916911], [2.00503, 8.024813, 1.76609], [2.004962, 5.375336, 2.706859], [7.993117, 7.149376, 3.640178], [7.994419, 4.485565, 4.342514], [7.969369, 1.695249, 15.052795], [1.98614, 3.545683, 13.777139], [7.975515, 5.346782, 13.066823], [7.976666, 2.656167, 12.142896], [1.987685, 4.478997, 11.191094], [5.98177, 1.770077, 10.335254], [7.979255, 3.52569, 9.479414], [1.990274, 5.348521, 8.527612], [1.991424, 2.657906, 7.603685], [7.980799, 4.459005, 6.893369], [1.99757, 6.309438, 5.617713]]}, "relaxed_by_dft_angstrom": {"symbols": ["Al", "Al", "Al", "Al", "Al", "Al", "Al", "Al", "Al", "Al", "Al", "Al", "Al", "Al", "Al", "Al", "Al", "Al", "Al", "Al", "Al", "Al", "Al", "Al", "Al", "Al", "Al", "Al", "Al", "Al", "Al", "Al", "Al", "Al", "Al", "Al", "Al", "Al", "Al", "Al", "Al", "Al", "Al", "Al", "Al", "Al", "Al", "Al", "Al", "Al", "Al", "Al", "Al", "Al", "Al", "Al", "Al", "Al", "Al", "Al", "Al", "Al", "Al", "Al", "Al", "Al", "Al", "Al", "Al", "Al", "Al", "Al", "Al", "Al", "Al", "Al", "Al", "Al", "Al", "Al", "Al", "Al", "Al", "Al", "Al", "Al", "Al", "Al"], "cell": [[7.9864, 0.0, 0.0], [0.0, 8.929067, 0.0], [1.963323, -0.967316, 20.647925]], "positions": [[3.97259, 7.97898, 16.325213], [3.972203, 5.308927, 17.015453], [1.974022, 7.07277, 17.953382], [1.972997, 4.421212, 18.898987], [3.969067, 6.188509, 19.753048], [9.958331, -0.945848, 20.659217], [2.004673, 1.816178, 0.91746], [4.000743, 3.583476, 1.771521], [3.999718, 0.931918, 2.717126], [2.001537, 2.695761, 3.655055], [2.00115, 0.025707, 4.345295], [1.978063, 6.17674, 15.056726], [3.980667, 8.007582, 13.782592], [1.9841, 0.87279, 13.089037], [1.985766, 7.104908, 12.143829], [3.983712, 0.001213, 11.19996], [7.97837, 6.234611, 10.335254], [1.990027, 8.003474, 9.470548], [3.987973, 0.89978, 8.526679], [3.98964, 7.131898, 7.581471], [1.993072, -0.002894, 6.887916], [3.995676, 1.827947, 5.613782], [5.96919, 3.514447, 16.325213], [5.968803, 0.844393, 17.015453], [3.970622, 2.608236, 17.953382], [3.969597, -0.043322, 18.898987], [5.965667, 1.723976, 19.753048], [3.968531, 3.518686, 20.659217], [4.001273, 6.280712, 0.91746], [5.997343, 8.04801, 1.771521], [5.996318, 5.396451, 2.717126], [3.998137, 7.160294, 3.655055], [3.99775, 4.490241, 4.345295], [3.974663, 1.712207, 15.056726], [5.977267, 3.543048, 13.782592], [3.9807, 5.337323, 13.089037], [3.982366, 2.640374, 12.143829], [5.980312, 4.465747, 11.19996], [1.98857, 1.770077, 10.335254], [3.986627, 3.538941, 9.470548], [5.984573, 5.364313, 8.526679], [5.98624, 2.667364, 7.581471], [3.989672, 4.461639, 6.887916], [5.992276, 6.292481, 5.613782], [7.96579, 7.97898, 16.325213], [7.965403, 5.308927, 17.015453], [5.967222, 7.07277, 17.953382], [5.966197, 4.421212, 18.898987], [7.962267, 6.188509, 19.753048], [5.965131, -0.945848, 20.659217], [5.997873, 1.816178, 0.91746], [7.993943, 3.583476, 1.771521], [7.992918, 0.931918, 2.717126], [5.994737, 2.695761, 3.655055], [5.99435, 0.025707, 4.345295], [5.971263, 6.17674, 15.056726], [7.973867, 8.007582, 13.782592], [5.9773, 0.87279, 13.089037], [5.978966, 7.104908, 12.143829], [7.976912, 0.001213, 11.19996], [3.98517, 6.234611, 10.335254], [5.983227, 8.003474, 9.470548], [7.981173, 0.89978, 8.526679], [7.98284, 7.131898, 7.581471], [5.986272, -0.002894, 6.887916], [7.988876, 1.827947, 5.613782], [1.97599, 3.514447, 16.325213], [1.975603, 0.844393, 17.015453], [7.963822, 2.608236, 17.953382], [7.962797, -0.043322, 18.898987], [1.972467, 1.723976, 19.753048], [7.961731, 3.518686, 20.659217], [7.994473, 6.280712, 0.91746], [2.004143, 8.04801, 1.771521], [2.003118, 5.396451, 2.717126], [7.991337, 7.160294, 3.655055], [7.99095, 4.490241, 4.345295], [7.967863, 1.712207, 15.056726], [1.984067, 3.543048, 13.782592], [7.9739, 5.337323, 13.089037], [7.975566, 2.640374, 12.143829], [1.987112, 4.465747, 11.19996], [5.98177, 1.770077, 10.335254], [7.979827, 3.538941, 9.470548], [1.991373, 5.364313, 8.526679], [1.99304, 2.667364, 7.581471], [7.982872, 4.461639, 6.887916], [1.999076, 6.292481, 5.613782]]}}, {"cell": "Σ5(210) tilt boundary with one Pb", "site": "in place of one Al, 0.0 Å from site 2, 12 neighbours at 3.02–3.16 Å and the next at 3.99", "energy_from_the_grain_eV": -1.32, "k_mesh": [6, 6, 3], "energy_eV": -58930.03881921349, "stress_GPa": [[0.4326, -0.0055, -0.0176], [-0.0055, 0.2222, -0.0292], [-0.0176, -0.0292, -1.2439]], "total_site_moment_bohr_magnetons": 0.0, "start_made_by": "relaxation in the learned potential PET-OMat", "start_angstrom": {"symbols": ["Al", "Al", "Al", "Al", "Al", "Al", "Al", "Al", "Al", "Al", "Al", "Al", "Al", "Al", "Al", "Al", "Al", "Al", "Al", "Al", "Al", "Al", "Al", "Al", "Al", "Al", "Al", "Al", "Al", "Al", "Al", "Al", "Al", "Al", "Al", "Al", "Al", "Al", "Al", "Al", "Al", "Al", "Al", "Pb", "Al", "Al", "Al", "Al", "Al", "Al", "Al", "Al", "Al", "Al", "Al", "Al", "Al", "Al", "Al", "Al", "Al", "Al", "Al", "Al", "Al", "Al", "Al", "Al", "Al", "Al", "Al", "Al", "Al", "Al", "Al", "Al", "Al", "Al", "Al", "Al", "Al", "Al", "Al", "Al", "Al", "Al", "Al", "Al"], "cell": [[7.9864, 0.0, 0.0], [0.0, 8.929067, 0.0], [1.963323, -0.967316, 20.647925]], "positions": [[3.969778, 7.978202, 16.330315], [3.970465, 5.304233, 16.994846], [1.971491, 7.069293, 17.938062], [1.97256, 4.419254, 18.872784], [3.967818, 6.189047, 19.714652], [9.949309, -0.945135, 20.630438], [2.002991, 1.809631, 0.875369], [3.99775, 3.573573, 1.733623], [3.996894, 0.936503, 2.688019], [1.998926, 2.644195, 3.59751], [1.998059, 0.011558, 4.343193], [1.975418, 6.18462, 15.076109], [3.98581, 8.016569, 13.802511], [1.98561, 0.873821, 13.129163], [1.987567, 7.108974, 12.195248], [3.99687, 0.008748, 11.237953], [7.97694, 6.237521, 10.413684], [1.993086, 8.025951, 9.546295], [3.98958, 0.91695, 8.569876], [3.940378, 7.147216, 7.72511], [1.994243, -0.00276, 6.907063], [3.975672, 1.842505, 5.621792], [5.967579, 3.513947, 16.330587], [5.966493, 0.840475, 17.001821], [3.969072, 2.601324, 17.93577], [3.969373, -0.046472, 18.879329], [5.964283, 1.718097, 19.726238], [3.967176, 3.51035, 20.614162], [4.004383, 6.277, 0.854149], [5.995997, 8.050316, 1.76305], [5.993952, 5.363932, 2.629679], [3.945945, 7.162418, 3.522551], [3.888494, 4.45658, 4.320586], [3.972724, 1.719227, 15.070962], [5.979016, 3.542655, 13.805741], [3.982964, 5.339094, 13.138166], [3.984732, 2.640439, 12.181153], [5.98302, 4.462893, 11.256909], [1.991577, 1.771245, 10.394507], [3.988883, 3.539744, 9.519725], [5.987482, 5.344964, 8.622108], [5.987992, 2.73792, 7.608606], [3.889121, 4.441084, 6.924252], [5.99197, 6.281286, 5.621489], [7.962088, 7.981235, 16.333176], [7.962893, 5.307296, 17.001892], [5.965974, 7.069227, 17.937203], [5.965351, 4.419163, 18.873936], [7.961282, 6.190232, 19.729771], [5.972107, -0.945884, 20.630695], [5.996413, 1.813836, 0.900286], [7.993794, 3.573443, 1.733736], [7.990869, 0.936117, 2.688774], [5.992156, 2.754755, 3.639951], [5.990644, 0.130776, 4.330757], [5.970406, 6.186183, 15.068985], [7.972395, 8.015806, 13.804914], [5.979104, 0.876554, 13.12259], [5.981654, 7.111605, 12.176454], [7.970044, 0.008317, 11.238878], [3.992224, 6.237941, 10.413466], [5.986699, 8.014755, 9.48867], [7.985186, 0.917725, 8.57097], [8.037089, 7.14677, 7.726623], [5.989609, 0.117457, 6.91775], [8.005914, 1.842971, 5.621181], [1.97177, 3.512477, 16.331041], [1.97411, 0.839753, 17.003296], [7.961453, 2.599997, 17.936042], [7.962271, -0.042974, 18.886194], [1.972405, 1.718173, 19.726033], [7.960657, 3.505711, 20.610868], [7.98839, 6.277446, 0.854212], [2.002243, 8.062013, 1.710892], [2.000166, 5.377561, 2.618373], [8.039879, 7.162335, 3.524157], [8.09177, 4.456853, 4.321251], [7.96732, 1.718593, 15.069971], [1.985916, 3.545104, 13.804982], [7.974607, 5.338628, 13.138155], [7.977904, 2.640782, 12.181262], [1.990554, 4.465882, 11.254887], [5.985355, 1.776924, 10.368316], [7.984391, 3.540282, 9.520462], [1.994675, 5.357281, 8.63397], [1.995658, 2.630269, 7.650725], [8.087868, 4.439418, 6.92498], [1.997801, 6.327509, 5.621533]]}, "relaxed_by_dft_angstrom": {"symbols": ["Al", "Al", "Al", "Al", "Al", "Al", "Al", "Al", "Al", "Al", "Al", "Al", "Al", "Al", "Al", "Al", "Al", "Al", "Al", "Al", "Al", "Al", "Al", "Al", "Al", "Al", "Al", "Al", "Al", "Al", "Al", "Al", "Al", "Al", "Al", "Al", "Al", "Al", "Al", "Al", "Al", "Al", "Al", "Pb", "Al", "Al", "Al", "Al", "Al", "Al", "Al", "Al", "Al", "Al", "Al", "Al", "Al", "Al", "Al", "Al", "Al", "Al", "Al", "Al", "Al", "Al", "Al", "Al", "Al", "Al", "Al", "Al", "Al", "Al", "Al", "Al", "Al", "Al", "Al", "Al", "Al", "Al", "Al", "Al", "Al", "Al", "Al", "Al"], "cell": [[7.9864, 0.0, 0.0], [0.0, 8.929067, 0.0], [1.963323, -0.967316, 20.647925]], "positions": [[3.9696, 7.968376, 16.330951], [3.97108, 5.298451, 17.002175], [1.97095, 7.068325, 17.942515], [1.970473, 4.423261, 18.877624], [3.967024, 6.194115, 19.721073], [9.9485, -0.945894, 20.636443], [2.002352, 1.810341, 0.877116], [3.995461, 3.576213, 1.731373], [3.994572, 0.938216, 2.68626], [2.001591, 2.655218, 3.593015], [2.002165, 0.0186, 4.341347], [1.978917, 6.171641, 15.069498], [3.990211, 8.014917, 13.800126], [1.988087, 0.876892, 13.116659], [1.989553, 7.116216, 12.192904], [3.994853, 0.014065, 11.229908], [7.977943, 6.238894, 10.409735], [1.990884, 8.019575, 9.544085], [3.981439, 0.910524, 8.56363], [3.931684, 7.139358, 7.730768], [1.992069, -0.016536, 6.899533], [3.978016, 1.863712, 5.621189], [5.967604, 3.498933, 16.330611], [5.966756, 0.832509, 17.010324], [3.96867, 2.598617, 17.940422], [3.967116, -0.043019, 18.884916], [5.965656, 1.722184, 19.730182], [3.966452, 3.513167, 20.617007], [4.001476, 6.275729, 0.862333], [5.995042, 8.043376, 1.767747], [5.995776, 5.366708, 2.627959], [3.93869, 7.168687, 3.52758], [3.904004, 4.460423, 4.32214], [3.977944, 1.705341, 15.067621], [5.982327, 3.54009, 13.802734], [3.985255, 5.341362, 13.126469], [3.987875, 2.644314, 12.17941], [5.982338, 4.46822, 11.247986], [1.990041, 1.773815, 10.391403], [3.982719, 3.53966, 9.524334], [5.983903, 5.34034, 8.623172], [5.98567, 2.732934, 7.623515], [3.893679, 4.43871, 6.924214], [5.99138, 6.332971, 5.624906], [7.963381, 7.970127, 16.331931], [7.963378, 5.300362, 17.00673], [5.965623, 7.068132, 17.942672], [5.964922, 4.4225, 18.877579], [7.959867, 6.192831, 19.732432], [5.970025, -0.945358, 20.636353], [5.995652, 1.809776, 0.901761], [7.994794, 3.575893, 1.731146], [7.996223, 0.938451, 2.686634], [5.994338, 2.755594, 3.628125], [5.994601, 0.150261, 4.327239], [5.974231, 6.169439, 15.068076], [7.973413, 8.015187, 13.800339], [5.981378, 0.878538, 13.102569], [5.982762, 7.113723, 12.175972], [7.970318, 0.014021, 11.230059], [3.988753, 6.239225, 10.408875], [5.983754, 8.008921, 9.490175], [7.987244, 0.91049, 8.56342], [8.039021, 7.139357, 7.732936], [5.985437, 0.131677, 6.91968], [8.005525, 1.862411, 5.622172], [1.972638, 3.500144, 16.331896], [1.974177, 0.833504, 17.009623], [7.961545, 2.598393, 17.939794], [7.960939, -0.042593, 18.88965], [1.967915, 1.722055, 19.729702], [7.959904, 3.50975, 20.621205], [7.990132, 6.275697, 0.862168], [2.001931, 8.056513, 1.714882], [2.002643, 5.376019, 2.626326], [8.050492, 7.168676, 3.5277], [8.085823, 4.461164, 4.321237], [7.967687, 1.702966, 15.066181], [1.988037, 3.540349, 13.804376], [7.976886, 5.341988, 13.126545], [7.977707, 2.644592, 12.178401], [1.989465, 4.473183, 11.253281], [5.983209, 1.777621, 10.359879], [7.985223, 3.539917, 9.524058], [1.991253, 5.347127, 8.627222], [1.992653, 2.625952, 7.656261], [8.079345, 4.437283, 6.923375], [1.998458, 6.313875, 5.621868]]}}, {"cell": "Σ5(210) tilt boundary with one Pb", "site": "in place of one Al, 0.5 Å from site 3, 12 neighbours at 2.91–3.49 Å and the next at 3.78", "energy_from_the_grain_eV": -0.937, "k_mesh": [6, 6, 3], "energy_eV": -58929.68071888808, "stress_GPa": [[0.3718, -0.0041, -0.0174], [-0.0041, 0.0409, 0.1683], [-0.0174, 0.1683, -0.9513]], "total_site_moment_bohr_magnetons": 0.0, "start_made_by": "relaxation in the learned potential PET-OMat", "start_angstrom": {"symbols": ["Al", "Al", "Al", "Al", "Al", "Al", "Al", "Al", "Al", "Al", "Al", "Al", "Al", "Al", "Al", "Al", "Al", "Al", "Al", "Al", "Al", "Al", "Al", "Pb", "Al", "Al", "Al", "Al", "Al", "Al", "Al", "Al", "Al", "Al", "Al", "Al", "Al", "Al", "Al", "Al", "Al", "Al", "Al", "Al", "Al", "Al", "Al", "Al", "Al", "Al", "Al", "Al", "Al", "Al", "Al", "Al", "Al", "Al", "Al", "Al", "Al", "Al", "Al", "Al", "Al", "Al", "Al", "Al", "Al", "Al", "Al", "Al", "Al", "Al", "Al", "Al", "Al", "Al", "Al", "Al", "Al", "Al", "Al", "Al", "Al", "Al", "Al", "Al"], "cell": [[7.9864, 0.0, 0.0], [0.0, 8.929067, 0.0], [1.963323, -0.967316, 20.647925]], "positions": [[3.700485, 7.793743, 16.341828], [3.917192, 5.256732, 17.102936], [1.972349, 6.978715, 18.194069], [1.970927, 4.34547, 18.968145], [4.001099, 6.139081, 19.833862], [9.956178, -0.963078, 20.748973], [2.001521, 1.786866, 0.952017], [3.998553, 3.551496, 1.798954], [3.99657, 0.905828, 2.732808], [2.002031, 2.675166, 3.684673], [2.006369, 0.007768, 4.369291], [1.978591, 6.101965, 14.981434], [3.982865, 8.07172, 13.809785], [1.98655, 0.887867, 12.96365], [1.990414, 7.137892, 12.137125], [4.002334, 0.039074, 11.184253], [7.978953, 6.281749, 10.323434], [1.993487, 8.041552, 9.46833], [3.990718, 0.937465, 8.52277], [3.992236, 7.165754, 7.577046], [1.995655, 0.026278, 6.90086], [3.993573, 1.827842, 5.629864], [5.960465, 3.669049, 16.348403], [5.972789, 0.711789, 16.43287], [3.968093, 2.592321, 17.991269], [3.967146, -0.087252, 18.906115], [5.963871, 1.682386, 19.767771], [3.964932, 3.481356, 20.718051], [3.999132, 6.248187, 0.979286], [5.988542, 8.024954, 1.812698], [5.994198, 5.373133, 2.760711], [3.995099, 7.137529, 3.693758], [3.993589, 4.464574, 4.367586], [3.742665, 1.85037, 14.871855], [5.983294, 3.586242, 13.788745], [4.008965, 5.401938, 13.063145], [3.996029, 2.703025, 12.108232], [5.983161, 4.519722, 11.195963], [1.992158, 1.815783, 10.302086], [3.99278, 3.580964, 9.4555], [5.987471, 5.403106, 8.529844], [5.987899, 2.697823, 7.575162], [3.995351, 4.493664, 6.899227], [5.98968, 6.292153, 5.636698], [8.240183, 7.789211, 16.338105], [8.010793, 5.252956, 17.100043], [5.96551, 6.986472, 17.945796], [5.964366, 4.365969, 18.962054], [7.927274, 6.138503, 19.833547], [5.963524, -0.964223, 20.664296], [5.996669, 1.786793, 0.951434], [7.99156, 3.553002, 1.819129], [7.989284, 0.912558, 2.771685], [5.988188, 2.674358, 3.686117], [5.980028, 0.00706, 4.370617], [5.973523, 6.230757, 15.073783], [7.976967, 8.069516, 13.803913], [5.97958, 0.932821, 13.081365], [5.981071, 7.175153, 12.157099], [7.964552, 0.03841, 11.182184], [3.991139, 6.281549, 10.325675], [5.98642, 8.037482, 9.466151], [7.984725, 0.936862, 8.522091], [7.984804, 7.165796, 7.574285], [5.988738, 0.025151, 6.902363], [7.98744, 1.828371, 5.634832], [1.973472, 3.510388, 16.309345], [1.973449, 0.86788, 17.074258], [7.960271, 2.59264, 17.989834], [7.962776, -0.088361, 18.904103], [1.970112, 1.682438, 19.80746], [7.961048, 3.480373, 20.717627], [7.992199, 6.251138, 0.969808], [2.008243, 8.025227, 1.812728], [1.998603, 5.373668, 2.760532], [7.98796, 7.144812, 3.697421], [7.986698, 4.470025, 4.370967], [8.203229, 1.842774, 14.865479], [1.983841, 3.645659, 13.715017], [7.951155, 5.403064, 13.056075], [7.968893, 2.701989, 12.103956], [1.991045, 4.51065, 11.161429], [5.984294, 1.817468, 10.31868], [7.980449, 3.580371, 9.45493], [1.994456, 5.408878, 8.51559], [1.996164, 2.70243, 7.568304], [7.981849, 4.492451, 6.901061], [1.997959, 6.295053, 5.635181]]}, "relaxed_by_dft_angstrom": {"symbols": ["Al", "Al", "Al", "Al", "Al", "Al", "Al", "Al", "Al", "Al", "Al", "Al", "Al", "Al", "Al", "Al", "Al", "Al", "Al", "Al", "Al", "Al", "Al", "Pb", "Al", "Al", "Al", "Al", "Al", "Al", "Al", "Al", "Al", "Al", "Al", "Al", "Al", "Al", "Al", "Al", "Al", "Al", "Al", "Al", "Al", "Al", "Al", "Al", "Al", "Al", "Al", "Al", "Al", "Al", "Al", "Al", "Al", "Al", "Al", "Al", "Al", "Al", "Al", "Al", "Al", "Al", "Al", "Al", "Al", "Al", "Al", "Al", "Al", "Al", "Al", "Al", "Al", "Al", "Al", "Al", "Al", "Al", "Al", "Al", "Al", "Al", "Al", "Al"], "cell": [[7.9864, 0.0, 0.0], [0.0, 8.929067, 0.0], [1.963323, -0.967316, 20.647925]], "positions": [[3.789381, 7.791437, 16.339112], [3.914471, 5.25134, 17.103345], [1.971467, 7.000944, 18.125752], [1.970735, 4.361844, 18.962866], [3.980747, 6.141952, 19.824403], [9.955397, -0.976307, 20.721829], [1.998892, 1.776944, 0.952649], [3.998571, 3.543433, 1.796705], [3.997903, 0.904293, 2.735211], [2.00174, 2.676694, 3.678291], [2.004178, 0.012209, 4.370176], [1.979738, 6.100178, 15.01692], [3.975366, 8.072427, 13.798749], [1.987403, 0.904191, 12.969609], [1.990634, 7.148592, 12.14019], [3.998292, 0.043418, 11.181011], [7.97622, 6.27842, 10.321396], [1.992269, 8.036435, 9.473781], [3.99005, 0.932797, 8.520517], [3.990685, 7.163717, 7.5818], [1.992763, 0.027001, 6.905026], [3.995007, 1.836985, 5.627954], [5.962436, 3.692301, 16.344223], [5.970777, 0.785689, 16.563387], [3.955425, 2.598806, 18.006892], [3.953842, -0.08946, 18.921092], [5.962905, 1.685811, 19.790835], [3.964435, 3.479796, 20.715181], [3.998643, 6.242607, 0.972769], [5.988027, 8.017685, 1.80884], [5.994941, 5.370761, 2.754233], [3.996492, 7.143162, 3.691496], [3.996063, 4.471761, 4.362539], [3.779569, 1.831976, 14.876746], [5.982715, 3.598729, 13.786528], [3.997737, 5.400214, 13.053008], [3.993142, 2.704127, 12.109337], [5.983341, 4.517862, 11.192334], [1.991399, 1.817725, 10.302616], [3.992806, 3.577583, 9.456534], [5.984907, 5.402275, 8.521346], [5.986037, 2.698019, 7.581052], [3.991562, 4.495271, 6.895635], [5.992117, 6.302455, 5.636268], [8.149123, 7.790504, 16.335617], [8.01591, 5.250166, 17.101377], [5.964826, 6.972698, 17.964576], [5.962678, 4.373731, 18.963655], [7.94528, 6.141322, 19.822591], [5.962578, -0.977687, 20.666304], [5.997893, 1.776958, 0.951573], [7.990543, 3.548649, 1.809417], [7.991563, 0.906704, 2.753574], [5.992371, 2.677484, 3.678058], [5.989372, 0.012536, 4.367753], [5.974597, 6.227628, 15.055291], [7.987759, 8.069979, 13.794642], [5.981856, 0.934931, 13.07997], [5.982295, 7.172768, 12.150558], [7.96872, 0.042716, 11.179365], [3.992491, 6.2785, 10.321129], [5.98504, 8.036735, 9.468403], [7.980737, 0.933925, 8.520684], [7.982235, 7.16405, 7.583933], [5.987011, 0.027859, 6.901387], [7.986949, 1.839489, 5.629179], [1.973649, 3.480063, 16.320183], [1.974297, 0.825647, 17.052211], [7.973386, 2.600504, 18.006824], [7.974174, -0.090577, 18.919547], [1.969374, 1.681093, 19.797492], [7.959927, 3.48004, 20.71436], [7.991316, 6.246019, 0.963458], [2.00779, 8.018192, 1.80997], [2.001142, 5.370195, 2.7519], [7.990223, 7.144091, 3.687181], [7.991068, 4.471167, 4.366344], [8.171336, 1.824611, 14.872808], [1.986232, 3.634038, 13.732011], [7.963971, 5.400399, 13.04968], [7.972777, 2.703902, 12.107355], [1.99065, 4.515459, 11.166143], [5.983987, 1.811968, 10.322553], [7.977312, 3.577853, 9.457098], [1.992878, 5.403227, 8.515506], [1.993924, 2.700663, 7.572242], [7.981421, 4.49582, 6.897923], [1.996577, 6.305183, 5.635419]]}}, {"cell": "Σ5(210) tilt boundary with one Pb", "site": "in place of one Al, 0.2 Å from site 1, with like sites only 2.54 Å apart, 10 neighbours at 2.64–3.26 Å and the next at 3.88", "energy_from_the_grain_eV": -0.762, "k_mesh": [6, 6, 3], "energy_eV": -58929.47571468798, "stress_GPa": [[0.4053, 0.0042, -0.0002], [0.0042, 0.0343, 0.1245], [-0.0002, 0.1245, -1.2947]], "total_site_moment_bohr_magnetons": 0.0, "start_made_by": "relaxation in the learned potential PET-OMat", "start_angstrom": {"symbols": ["Al", "Al", "Al", "Al", "Al", "Al", "Al", "Al", "Al", "Al", "Al", "Al", "Pb", "Al", "Al", "Al", "Al", "Al", "Al", "Al", "Al", "Al", "Al", "Al", "Al", "Al", "Al", "Al", "Al", "Al", "Al", "Al", "Al", "Al", "Al", "Al", "Al", "Al", "Al", "Al", "Al", "Al", "Al", "Al", "Al", "Al", "Al", "Al", "Al", "Al", "Al", "Al", "Al", "Al", "Al", "Al", "Al", "Al", "Al", "Al", "Al", "Al", "Al", "Al", "Al", "Al", "Al", "Al", "Al", "Al", "Al", "Al", "Al", "Al", "Al", "Al", "Al", "Al", "Al", "Al", "Al", "Al", "Al", "Al", "Al", "Al", "Al", "Al"], "cell": [[7.9864, 0.0, 0.0], [0.0, 8.929067, 0.0], [1.963323, -0.967316, 20.647925]], "positions": [[3.956195, 7.839447, 16.59966], [3.968975, 5.211969, 17.014761], [1.915117, 7.01681, 18.043235], [1.985666, 4.37233, 18.940387], [3.963381, 6.159252, 19.775819], [9.948108, -0.970771, 20.704797], [1.999249, 1.800236, 0.973027], [4.000067, 3.56051, 1.792622], [3.994301, 0.915089, 2.734454], [1.996502, 2.683538, 3.679849], [1.994869, 0.007542, 4.339684], [1.847395, 6.059582, 15.148785], [3.994874, 8.210073, 13.975339], [1.85573, 0.977825, 12.987963], [1.954274, 7.129272, 12.064392], [3.991712, 0.061816, 11.098744], [7.987148, 6.261077, 10.2561], [1.998842, 8.040157, 9.414576], [3.994877, 0.95233, 8.464565], [3.996498, 7.165354, 7.55525], [1.997405, 0.02614, 6.864756], [3.995886, 1.831334, 5.599416], [6.034822, 3.469942, 16.354083], [5.941093, 0.799775, 17.043028], [3.966603, 2.574524, 17.9786], [3.964953, -0.045179, 19.001686], [5.961301, 1.694905, 19.785517], [3.963427, 3.48734, 20.698547], [3.991636, 6.252893, 0.951381], [5.992137, 8.024878, 1.799602], [5.989051, 5.379032, 2.735871], [3.992507, 7.14458, 3.670763], [3.991239, 4.475488, 4.349008], [3.967836, 2.102904, 15.121071], [6.022147, 3.569487, 13.779534], [3.987741, 5.325554, 13.100662], [3.987939, 2.648115, 12.148612], [5.963372, 4.502091, 11.1712], [1.996471, 1.8221, 10.26975], [3.993997, 3.579142, 9.447139], [5.984004, 5.401658, 8.499261], [5.99663, 2.704908, 7.535355], [3.996888, 4.490868, 6.879341], [5.988648, 6.292333, 5.604171], [7.959396, 7.940874, 16.337592], [7.960987, 5.26022, 17.130816], [6.00814, 7.016842, 18.034085], [5.944374, 4.373513, 18.940327], [7.955136, 6.142492, 19.828866], [5.963482, -0.972561, 20.701824], [5.992218, 1.789774, 0.938162], [7.984053, 3.560225, 1.789681], [7.984987, 0.916038, 2.737625], [5.988859, 2.68152, 3.667403], [5.986211, 0.010428, 4.341985], [6.101173, 6.049592, 15.136103], [7.982026, 8.003864, 13.774733], [6.120832, 0.974021, 12.973815], [6.029536, 7.127092, 12.059584], [7.987679, 0.032767, 11.128814], [3.992862, 6.287338, 10.326738], [5.991434, 8.040863, 9.415136], [7.989379, 0.938315, 8.488208], [7.988865, 7.164925, 7.532594], [5.995532, 0.026384, 6.865896], [7.987832, 1.83108, 5.606309], [1.905164, 3.470765, 16.352836], [1.987796, 0.802538, 17.046721], [7.959728, 2.549046, 18.015141], [7.956309, -0.080775, 18.924242], [1.967591, 1.694512, 19.785206], [7.956663, 3.491314, 20.690675], [7.992627, 6.253266, 0.951533], [1.998552, 8.022139, 1.789003], [1.997491, 5.377224, 2.736154], [7.986262, 7.145222, 3.672744], [7.983144, 4.474129, 4.340943], [7.964561, 1.644934, 15.089557], [1.947588, 3.581776, 13.779038], [7.977563, 5.373607, 13.036], [7.983877, 2.757917, 12.034149], [2.018719, 4.504569, 11.170843], [5.989776, 1.822469, 10.266662], [7.988044, 3.588486, 9.411947], [2.007161, 5.401436, 8.497788], [1.994975, 2.70461, 7.534891], [7.98882, 4.500741, 6.866392], [2.001563, 6.291505, 5.60635]]}, "relaxed_by_dft_angstrom": {"symbols": ["Al", "Al", "Al", "Al", "Al", "Al", "Al", "Al", "Al", "Al", "Al", "Al", "Pb", "Al", "Al", "Al", "Al", "Al", "Al", "Al", "Al", "Al", "Al", "Al", "Al", "Al", "Al", "Al", "Al", "Al", "Al", "Al", "Al", "Al", "Al", "Al", "Al", "Al", "Al", "Al", "Al", "Al", "Al", "Al", "Al", "Al", "Al", "Al", "Al", "Al", "Al", "Al", "Al", "Al", "Al", "Al", "Al", "Al", "Al", "Al", "Al", "Al", "Al", "Al", "Al", "Al", "Al", "Al", "Al", "Al", "Al", "Al", "Al", "Al", "Al", "Al", "Al", "Al", "Al", "Al", "Al", "Al", "Al", "Al", "Al", "Al", "Al", "Al"], "cell": [[7.9864, 0.0, 0.0], [0.0, 8.929067, 0.0], [1.963323, -0.967316, 20.647925]], "positions": [[3.960578, 7.858112, 16.576674], [3.967421, 5.224182, 17.021993], [1.923472, 7.020329, 18.030393], [1.978052, 4.379669, 18.938783], [3.963392, 6.162008, 19.768279], [9.947461, -0.977194, 20.700918], [1.998873, 1.793748, 0.96965], [3.997095, 3.555986, 1.791328], [3.998611, 0.914608, 2.732993], [2.000948, 2.688303, 3.676902], [2.000119, 0.013424, 4.33713], [1.840394, 6.04317, 15.140106], [3.996035, 8.185853, 13.960577], [1.879102, 0.980045, 12.97119], [1.950625, 7.140003, 12.072069], [3.990943, 0.074639, 11.105828], [7.985938, 6.264438, 10.274656], [1.996166, 8.038243, 9.429339], [3.991138, 0.940818, 8.469633], [3.993896, 7.162033, 7.571488], [1.995429, 0.022793, 6.866245], [3.996656, 1.842338, 5.60268], [6.018674, 3.462119, 16.35543], [5.952815, 0.798736, 17.064558], [3.964238, 2.577205, 17.985313], [3.963188, -0.047275, 19.000707], [5.959859, 1.694386, 19.789222], [3.962491, 3.487377, 20.69136], [3.988931, 6.246625, 0.94494], [5.991297, 8.017363, 1.798232], [5.990571, 5.377158, 2.72974], [3.995097, 7.146165, 3.662411], [3.997537, 4.481703, 4.350283], [3.969337, 2.046231, 15.106687], [6.024214, 3.566175, 13.780412], [3.990407, 5.327045, 13.079734], [3.989934, 2.680736, 12.136862], [5.97736, 4.506368, 11.172474], [1.997633, 1.819118, 10.268145], [3.991825, 3.576747, 9.457346], [5.982481, 5.397641, 8.505395], [5.99185, 2.703877, 7.54811], [3.992808, 4.494754, 6.886236], [5.992089, 6.306079, 5.60674], [7.959622, 7.935591, 16.33542], [7.959806, 5.252748, 17.128883], [6.002775, 7.020728, 18.026911], [5.949923, 4.379527, 18.938323], [7.95561, 6.146193, 19.821063], [5.963832, -0.977025, 20.700193], [5.991655, 1.781237, 0.936748], [7.986532, 3.555446, 1.791171], [7.986972, 0.915627, 2.734528], [5.989984, 2.683766, 3.659749], [5.991674, 0.017467, 4.344529], [6.110023, 6.035983, 15.134306], [7.983672, 8.0282, 13.769647], [6.102792, 0.977669, 12.959653], [6.034237, 7.140074, 12.067025], [7.986989, 0.044428, 11.12722], [3.991957, 6.285778, 10.32881], [5.989157, 8.038768, 9.430054], [7.986857, 0.93566, 8.483597], [7.985291, 7.163558, 7.561078], [5.990559, 0.026849, 6.870806], [7.987003, 1.845192, 5.603002], [1.914817, 3.462829, 16.356001], [1.978156, 0.799677, 17.066469], [7.956882, 2.554273, 18.011619], [7.955841, -0.083001, 18.928687], [1.965384, 1.693394, 19.788808], [7.955449, 3.484502, 20.689762], [7.994878, 6.246383, 0.946203], [1.999124, 8.017198, 1.782902], [2.001135, 5.374135, 2.732978], [7.988928, 7.14699, 3.659368], [7.986994, 4.482331, 4.342121], [7.968107, 1.655456, 15.07684], [1.949648, 3.57578, 13.780554], [7.979122, 5.378593, 13.029227], [7.985252, 2.741127, 12.043681], [2.004764, 4.508149, 11.172607], [5.986715, 1.819417, 10.266543], [7.985942, 3.581948, 9.422036], [2.002201, 5.398146, 8.504073], [1.993271, 2.701658, 7.546436], [7.986037, 4.507529, 6.870392], [1.997932, 6.301428, 5.608259]]}}, {"cell": "clean Σ9(221) tilt boundary", "dft_version": "0.2.0", "k_mesh": [6, 6, 2], "energy_eV": -51873.95274300951, "stress_GPa": [[0.6653, -0.0, -0.0], [-0.0, 0.4298, -0.0756], [-0.0, -0.0756, -0.1205]], "total_site_moment_bohr_magnetons": 0.0, "start_made_by": "relaxation in the learned potential PET-OMat", "start_angstrom": {"symbols": ["Al", "Al", "Al", "Al", "Al", "Al", "Al", "Al", "Al", "Al", "Al", "Al", "Al", "Al", "Al", "Al", "Al", "Al", "Al", "Al", "Al", "Al", "Al", "Al", "Al", "Al", "Al", "Al", "Al", "Al", "Al", "Al", "Al", "Al", "Al", "Al", "Al", "Al", "Al", "Al", "Al", "Al", "Al", "Al", "Al", "Al", "Al", "Al", "Al", "Al", "Al", "Al", "Al", "Al", "Al", "Al", "Al", "Al", "Al", "Al", "Al", "Al", "Al", "Al", "Al", "Al", "Al", "Al", "Al", "Al", "Al", "Al", "Al", "Al", "Al", "Al", "Al", "Al", "Al", "Al", "Al", "Al", "Al", "Al", "Al", "Al", "Al", "Al", "Al", "Al", "Al", "Al", "Al", "Al", "Al", "Al"], "cell": [[8.470856, 0.0, 0.0], [0.0, 8.470856, 0.0], [-0.0, -1.976533, 22.169873]], "positions": [[0.696981, 6.234235, 17.330133], [2.10879, 0.186205, 16.924385], [0.696981, 1.96728, 18.621892], [2.10879, 4.391044, 18.980704], [0.696981, -1.683618, 19.920353], [2.10879, 0.587889, 20.543976], [0.696981, 2.988031, 21.191383], [2.10879, 5.304702, 21.759375], [0.696981, 1.185464, 0.437215], [2.10879, 3.502134, 1.005208], [0.696981, 5.902277, 1.652615], [2.10879, 8.173784, 2.276238], [0.696981, 2.099122, 3.215887], [2.10879, 4.522885, 3.574698], [0.696981, 6.30396, 5.272205], [2.10879, 0.255931, 4.866457], [0.696981, 2.575184, 16.034259], [2.10879, 4.859469, 15.412936], [0.696981, -1.197228, 14.764753], [2.10879, 1.113983, 14.130154], [0.696981, 3.473735, 13.374828], [2.10879, 5.840253, 12.779496], [0.696981, -0.286709, 12.099228], [2.10879, 2.048191, 11.437266], [0.696981, 4.441974, 10.759324], [2.10879, 6.776875, 10.097363], [0.696981, 0.649913, 9.417095], [2.10879, 3.016431, 8.821762], [0.696981, 5.376183, 8.066436], [2.10879, 7.687393, 7.431838], [0.696981, 1.630697, 6.783655], [2.10879, 3.914982, 6.162332], [3.5206, 6.234235, 17.330133], [4.932409, 0.186205, 16.924385], [3.5206, 1.96728, 18.621892], [4.932409, 4.391044, 18.980704], [3.5206, -1.683618, 19.920353], [4.932409, 0.587889, 20.543976], [3.5206, 2.988031, 21.191383], [4.932409, 5.304702, 21.759375], [3.5206, 1.185464, 0.437215], [4.932409, 3.502134, 1.005208], [3.5206, 5.902277, 1.652615], [4.932409, 8.173784, 2.276238], [3.5206, 2.099122, 3.215887], [4.932409, 4.522885, 3.574698], [3.5206, 6.30396, 5.272205], [4.932409, 0.255931, 4.866457], [3.5206, 2.575184, 16.034259], [4.932409, 4.859469, 15.412936], [3.5206, -1.197228, 14.764753], [4.932409, 1.113983, 14.130154], [3.5206, 3.473735, 13.374828], [4.932409, 5.840253, 12.779496], [3.5206, -0.286709, 12.099228], [4.932409, 2.048191, 11.437266], [3.5206, 4.441974, 10.759324], [4.932409, 6.776875, 10.097363], [3.5206, 0.649913, 9.417095], [4.932409, 3.016431, 8.821762], [3.5206, 5.376183, 8.066436], [4.932409, 7.687393, 7.431838], [3.5206, 1.630697, 6.783655], [4.932409, 3.914982, 6.162332], [6.344218, 6.234235, 17.330133], [7.756028, 0.186205, 16.924385], [6.344218, 1.96728, 18.621892], [7.756028, 4.391044, 18.980704], [6.344218, -1.683618, 19.920353], [7.756028, 0.587889, 20.543976], [6.344218, 2.988031, 21.191383], [7.756028, 5.304702, 21.759375], [6.344218, 1.185464, 0.437215], [7.756028, 3.502134, 1.005208], [6.344218, 5.902277, 1.652615], [7.756028, 8.173784, 2.276238], [6.344218, 2.099122, 3.215887], [7.756028, 4.522885, 3.574698], [6.344218, 6.30396, 5.272205], [7.756028, 0.255931, 4.866457], [6.344218, 2.575184, 16.034259], [7.756028, 4.859469, 15.412936], [6.344218, -1.197228, 14.764753], [7.756028, 1.113983, 14.130154], [6.344218, 3.473735, 13.374828], [7.756028, 5.840253, 12.779496], [6.344218, -0.286709, 12.099228], [7.756028, 2.048191, 11.437266], [6.344218, 4.441974, 10.759324], [7.756028, 6.776875, 10.097363], [6.344218, 0.649913, 9.417095], [7.756028, 3.016431, 8.821762], [6.344218, 5.376183, 8.066436], [7.756028, 7.687393, 7.431838], [6.344218, 1.630697, 6.783655], [7.756028, 3.914982, 6.162332]]}, "relaxed_by_dft_angstrom": {"symbols": ["Al", "Al", "Al", "Al", "Al", "Al", "Al", "Al", "Al", "Al", "Al", "Al", "Al", "Al", "Al", "Al", "Al", "Al", "Al", "Al", "Al", "Al", "Al", "Al", "Al", "Al", "Al", "Al", "Al", "Al", "Al", "Al", "Al", "Al", "Al", "Al", "Al", "Al", "Al", "Al", "Al", "Al", "Al", "Al", "Al", "Al", "Al", "Al", "Al", "Al", "Al", "Al", "Al", "Al", "Al", "Al", "Al", "Al", "Al", "Al", "Al", "Al", "Al", "Al", "Al", "Al", "Al", "Al", "Al", "Al", "Al", "Al", "Al", "Al", "Al", "Al", "Al", "Al", "Al", "Al", "Al", "Al", "Al", "Al", "Al", "Al", "Al", "Al", "Al", "Al", "Al", "Al", "Al", "Al", "Al", "Al"], "cell": [[8.470856, 0.0, 0.0], [0.0, 8.470856, 0.0], [0.0, -1.976533, 22.169873]], "positions": [[0.696981, 6.229001, 17.336479], [2.10879, 0.177222, 16.872557], [0.696981, 1.940327, 18.605692], [2.10879, 4.371226, 19.00581], [0.696981, -1.684727, 19.921226], [2.10879, 0.599334, 20.554629], [0.696981, 2.985345, 21.175423], [2.10879, 5.308832, 21.767718], [0.696981, 1.181334, 0.428872], [2.10879, 3.50482, 1.021167], [0.696981, 5.890831, 1.641961], [2.10879, 8.174893, 2.275364], [0.696981, 2.118939, 3.190781], [2.10879, 4.549839, 3.590899], [0.696981, 6.312944, 5.324033], [2.10879, 0.261165, 4.860111], [0.696981, 2.576846, 16.02574], [2.10879, 4.871409, 15.406802], [0.696981, -1.206397, 14.759712], [2.10879, 1.113511, 14.11714], [0.696981, 3.477314, 13.383515], [2.10879, 5.834682, 12.773413], [0.696981, -0.284554, 12.097152], [2.10879, 2.055143, 11.438552], [0.696981, 4.435023, 10.758039], [2.10879, 6.774719, 10.099438], [0.696981, 0.655483, 9.423177], [2.10879, 3.012851, 8.813076], [0.696981, 5.376655, 8.079451], [2.10879, 7.696562, 7.436878], [0.696981, 1.618757, 6.789789], [2.10879, 3.913319, 6.170851], [3.5206, 6.229001, 17.336479], [4.932409, 0.177222, 16.872557], [3.5206, 1.940327, 18.605692], [4.932409, 4.371226, 19.00581], [3.5206, -1.684727, 19.921226], [4.932409, 0.599334, 20.554629], [3.5206, 2.985345, 21.175423], [4.932409, 5.308832, 21.767718], [3.5206, 1.181334, 0.428872], [4.932409, 3.50482, 1.021167], [3.5206, 5.890831, 1.641961], [4.932409, 8.174893, 2.275364], [3.5206, 2.118939, 3.190781], [4.932409, 4.549839, 3.590899], [3.5206, 6.312944, 5.324033], [4.932409, 0.261165, 4.860111], [3.5206, 2.576846, 16.02574], [4.932409, 4.871409, 15.406802], [3.5206, -1.206397, 14.759712], [4.932409, 1.113511, 14.11714], [3.5206, 3.477314, 13.383515], [4.932409, 5.834682, 12.773413], [3.5206, -0.284554, 12.097152], [4.932409, 2.055143, 11.438552], [3.5206, 4.435023, 10.758039], [4.932409, 6.774719, 10.099438], [3.5206, 0.655483, 9.423177], [4.932409, 3.012851, 8.813076], [3.5206, 5.376655, 8.079451], [4.932409, 7.696562, 7.436878], [3.5206, 1.618757, 6.789789], [4.932409, 3.913319, 6.170851], [6.344218, 6.229001, 17.336479], [7.756028, 0.177222, 16.872557], [6.344218, 1.940327, 18.605692], [7.756028, 4.371226, 19.00581], [6.344218, -1.684727, 19.921226], [7.756028, 0.599334, 20.554629], [6.344218, 2.985345, 21.175423], [7.756028, 5.308832, 21.767718], [6.344218, 1.181334, 0.428872], [7.756028, 3.50482, 1.021167], [6.344218, 5.890831, 1.641961], [7.756028, 8.174893, 2.275364], [6.344218, 2.118939, 3.190781], [7.756028, 4.549839, 3.590899], [6.344218, 6.312944, 5.324033], [7.756028, 0.261165, 4.860111], [6.344218, 2.576846, 16.02574], [7.756028, 4.871409, 15.406802], [6.344218, -1.206397, 14.759712], [7.756028, 1.113511, 14.11714], [6.344218, 3.477314, 13.383515], [7.756028, 5.834682, 12.773413], [6.344218, -0.284554, 12.097152], [7.756028, 2.055143, 11.438552], [6.344218, 4.435023, 10.758039], [7.756028, 6.774719, 10.099438], [6.344218, 0.655483, 9.423177], [7.756028, 3.012851, 8.813076], [6.344218, 5.376655, 8.079451], [7.756028, 7.696562, 7.436878], [6.344218, 1.618757, 6.789789], [7.756028, 3.913319, 6.170851]]}}, {"cell": "Σ9(221) tilt boundary with one Pb", "site": "in place of one Al, 0.5 Å from site 5, with like sites only 2.82 Å apart, 14 neighbours at 2.96–3.39 Å and the next at 4.17", "energy_from_the_grain_eV": -1.037, "k_mesh": [6, 6, 2], "energy_eV": -63253.538229315716, "stress_GPa": [[-0.1054, 0.0273, 0.1675], [0.0273, -0.5346, 0.1441], [0.1675, 0.1441, -0.9126]], "total_site_moment_bohr_magnetons": 0.0, "start_made_by": "relaxation in the learned potential PET-OMat", "start_angstrom": {"symbols": ["Al", "Al", "Al", "Al", "Al", "Al", "Al", "Al", "Al", "Al", "Al", "Al", "Al", "Al", "Al", "Al", "Al", "Al", "Al", "Al", "Al", "Al", "Al", "Al", "Al", "Al", "Al", "Al", "Al", "Al", "Al", "Al", "Al", "Al", "Al", "Al", "Al", "Al", "Al", "Al", "Al", "Al", "Al", "Al", "Al", "Al", "Pb", "Al", "Al", "Al", "Al", "Al", "Al", "Al", "Al", "Al", "Al", "Al", "Al", "Al", "Al", "Al", "Al", "Al", "Al", "Al", "Al", "Al", "Al", "Al", "Al", "Al", "Al", "Al", "Al", "Al", "Al", "Al", "Al", "Al", "Al", "Al", "Al", "Al", "Al", "Al", "Al", "Al", "Al", "Al", "Al", "Al", "Al", "Al", "Al", "Al"], "cell": [[8.470856, 0.0, 0.0], [0.0, 8.470856, 0.0], [0.0, -1.976533, 22.169873]], "positions": [[0.67034, 6.62665, 17.387262], [2.091063, 0.441961, 16.741125], [0.700169, 1.824923, 18.678647], [2.112918, 4.251412, 18.356759], [0.755598, -2.348354, 19.962093], [2.156751, 0.09677, 20.361939], [0.793732, 2.564863, 21.23012], [2.195865, 4.813785, 21.897857], [0.771849, 0.706287, 0.305321], [2.198192, 3.03802, 0.899602], [0.823402, 5.412239, 1.796063], [2.182372, 7.769049, 2.327686], [0.740036, 1.672129, 2.84988], [2.211681, 3.869323, 3.610784], [0.578604, 6.553876, 5.490403], [2.057878, 0.591414, 4.94066], [0.672715, 2.871985, 16.144754], [2.080727, 5.179494, 15.497179], [0.664126, -0.948192, 14.750495], [2.071609, 1.419744, 14.162037], [0.657246, 3.764158, 13.499297], [2.065306, 6.09314, 12.822804], [0.648359, -0.003283, 12.148995], [2.059027, 2.341855, 11.516521], [0.645307, 4.691157, 10.834673], [2.051508, 7.035137, 10.180777], [0.635475, 0.912728, 9.506698], [2.050869, 3.260524, 8.886875], [0.634467, 5.631304, 8.166993], [2.040915, 7.958013, 7.529241], [0.606222, 1.863973, 6.912626], [1.977343, 4.120177, 6.248152], [3.492265, 6.624761, 17.38799], [4.915454, 0.440443, 16.742281], [3.524495, 1.82367, 18.672391], [4.936102, 4.2542, 18.358352], [3.588909, -2.337381, 19.965134], [4.985457, 0.098112, 20.369844], [3.618309, 2.554803, 21.217783], [5.017681, 4.811669, 21.916987], [3.606237, 0.700407, 0.321331], [5.021644, 3.046638, 0.910154], [3.617538, 5.390483, 1.766015], [5.043406, 7.75771, 2.350892], [3.612545, 1.656012, 2.87999], [5.064328, 3.920234, 3.637887], [3.50053, 6.443366, 4.938412], [5.016697, 0.531334, 4.934255], [3.496417, 2.872097, 16.142537], [4.905234, 5.179426, 15.498757], [3.488469, -0.949917, 14.751698], [4.897003, 1.418471, 14.16395], [3.480488, 3.764185, 13.501685], [4.889937, 6.090793, 12.821928], [3.471012, 0.000145, 12.158218], [4.883676, 2.343091, 11.523702], [3.464292, 4.690528, 10.835889], [4.87147, 7.041209, 10.1951], [3.463806, 0.916731, 9.518536], [4.874046, 3.254117, 8.905658], [3.449937, 5.618806, 8.166421], [4.871825, 7.949166, 7.528563], [3.473706, 1.82823, 6.89823], [4.878867, 4.110352, 6.281818], [6.316855, 6.625092, 17.393375], [7.738672, 0.442058, 16.743424], [6.347258, 1.825338, 18.675686], [7.758984, 4.253266, 18.353379], [6.412408, -2.344216, 19.974953], [7.805015, 0.098153, 20.36789], [6.440477, 2.561412, 21.221955], [7.840707, 4.811305, 21.936064], [6.436259, 0.698471, 0.339949], [7.839842, 3.068626, 0.911957], [6.437383, 5.404598, 1.794942], [7.868964, 7.715724, 2.400464], [6.451286, 1.709401, 2.875385], [7.906879, 3.996589, 3.64365], [6.494506, 6.373294, 4.599794], [7.763241, 0.456832, 4.935847], [6.320242, 2.872047, 16.143076], [7.728274, 5.180327, 15.497324], [6.312562, -0.950942, 14.753917], [7.721021, 1.419539, 14.16271], [6.305482, 3.763906, 13.499497], [7.712831, 6.09168, 12.820113], [6.299071, -0.001629, 12.160068], [7.708501, 2.344728, 11.516181], [6.287559, 4.695744, 10.83165], [7.700749, 7.032449, 10.17725], [6.287613, 0.918928, 9.528022], [7.699701, 3.281071, 8.892651], [6.250989, 5.640919, 8.161092], [7.665755, 7.926141, 7.521774], [6.318925, 1.838413, 6.91363], [7.633585, 4.232512, 6.250848]]}, "relaxed_by_dft_angstrom": {"symbols": ["Al", "Al", "Al", "Al", "Al", "Al", "Al", "Al", "Al", "Al", "Al", "Al", "Al", "Al", "Al", "Al", "Al", "Al", "Al", "Al", "Al", "Al", "Al", "Al", "Al", "Al", "Al", "Al", "Al", "Al", "Al", "Al", "Al", "Al", "Al", "Al", "Al", "Al", "Al", "Al", "Al", "Al", "Al", "Al", "Al", "Al", "Pb", "Al", "Al", "Al", "Al", "Al", "Al", "Al", "Al", "Al", "Al", "Al", "Al", "Al", "Al", "Al", "Al", "Al", "Al", "Al", "Al", "Al", "Al", "Al", "Al", "Al", "Al", "Al", "Al", "Al", "Al", "Al", "Al", "Al", "Al", "Al", "Al", "Al", "Al", "Al", "Al", "Al", "Al", "Al", "Al", "Al", "Al", "Al", "Al", "Al"], "cell": [[8.470856, 0.0, 0.0], [0.0, 8.470856, 0.0], [0.0, -1.976533, 22.169873]], "positions": [[0.667375, 6.624685, 17.37378], [2.089861, 0.45596, 16.790384], [0.699587, 1.844548, 18.697637], [2.11376, 4.258265, 18.285191], [0.757748, -2.35933, 19.95334], [2.16179, 0.078409, 20.378123], [0.78971, 2.568222, 21.244276], [2.19532, 4.822483, 21.897436], [0.768636, 0.706856, 0.321902], [2.192647, 3.041015, 0.902374], [0.808013, 5.416822, 1.782842], [2.179256, 7.765499, 2.341442], [0.744678, 1.658157, 2.896111], [2.197297, 3.872452, 3.601846], [0.573856, 6.549031, 5.470339], [2.055997, 0.547253, 4.949285], [0.672668, 2.859179, 16.149534], [2.076248, 5.161886, 15.491696], [0.664086, -0.942379, 14.762414], [2.072939, 1.411584, 14.166851], [0.656499, 3.759275, 13.488117], [2.065397, 6.099751, 12.825591], [0.651084, -0.007667, 12.147319], [2.059669, 2.334166, 11.51037], [0.646914, 4.695607, 10.836458], [2.054895, 7.036764, 10.181425], [0.637335, 0.914436, 9.49782], [2.052272, 3.264781, 8.886291], [0.635652, 5.634876, 8.16885], [2.043931, 7.961066, 7.531319], [0.614744, 1.886708, 6.891091], [1.994391, 4.144719, 6.252791], [3.489385, 6.622752, 17.374438], [4.912442, 0.454206, 16.790069], [3.523978, 1.84553, 18.694731], [4.9397, 4.258065, 18.306874], [3.587086, -2.34651, 19.955159], [4.988628, 0.085369, 20.393818], [3.613308, 2.55605, 21.239839], [5.014673, 4.819962, 21.911207], [3.601595, 0.703799, 0.336812], [5.017358, 3.049746, 0.915024], [3.612622, 5.399528, 1.766245], [5.042623, 7.761537, 2.35943], [3.600434, 1.647637, 2.928193], [5.06058, 3.90873, 3.630166], [3.507563, 6.431641, 4.879795], [5.015503, 0.501925, 4.94191], [3.497083, 2.859004, 16.147855], [4.901688, 5.162687, 15.494199], [3.486957, -0.943618, 14.762351], [4.896533, 1.409725, 14.166768], [3.478675, 3.759165, 13.488307], [4.889877, 6.097258, 12.825007], [3.473526, -0.004374, 12.15686], [4.884348, 2.336267, 11.51703], [3.466088, 4.696508, 10.832492], [4.873497, 7.041019, 10.191528], [3.466478, 0.917418, 9.508447], [4.876492, 3.261157, 8.901912], [3.455235, 5.623215, 8.16929], [4.877537, 7.951024, 7.529473], [3.477999, 1.855092, 6.869194], [4.893347, 4.143625, 6.279844], [6.313128, 6.622097, 17.380678], [7.735971, 0.457262, 16.792227], [6.346418, 1.844242, 18.694634], [7.758989, 4.257776, 18.29177], [6.412223, -2.349272, 19.967167], [7.809463, 0.082019, 20.384835], [6.435549, 2.563048, 21.237792], [7.83622, 4.819941, 21.9263], [6.430055, 0.703176, 0.354489], [7.837358, 3.067593, 0.910072], [6.435111, 5.412741, 1.792354], [7.871832, 7.722382, 2.405362], [6.445115, 1.689802, 2.915838], [7.898413, 3.976001, 3.630642], [6.514222, 6.363715, 4.529207], [7.759818, 0.437566, 4.943086], [6.319248, 2.859783, 16.147969], [7.726061, 5.161052, 15.493105], [6.312669, -0.945991, 14.765853], [7.72133, 1.411312, 14.168168], [6.304679, 3.758584, 13.487979], [7.712246, 6.0991, 12.825486], [6.299573, -0.007273, 12.157055], [7.708031, 2.337281, 11.512155], [6.290167, 4.701649, 10.833109], [7.701913, 7.035125, 10.179414], [6.288339, 0.91998, 9.517778], [7.699809, 3.285452, 8.890827], [6.265974, 5.642678, 8.165742], [7.669784, 7.93514, 7.52346], [6.314906, 1.864095, 6.894571], [7.643339, 4.243651, 6.247589]]}}, {"cell": "Σ9(221) tilt boundary with one Pb", "site": "in place of one Al, 0.5 Å from site 4, with like sites only 2.82 Å apart, 14 neighbours at 2.93–3.39 Å and the next at 4.22", "energy_from_the_grain_eV": -0.985, "k_mesh": [6, 6, 2], "energy_eV": -63253.50028459484, "stress_GPa": [[-0.1993, -0.0, -0.0], [-0.0, -0.361, 0.1351], [-0.0, 0.1351, -0.6833]], "total_site_moment_bohr_magnetons": 0.0, "start_made_by": "relaxation in the learned potential PET-OMat", "start_angstrom": {"symbols": ["Al", "Al", "Al", "Al", "Al", "Al", "Al", "Al", "Al", "Al", "Al", "Al", "Al", "Al", "Al", "Al", "Al", "Al", "Al", "Al", "Al", "Al", "Al", "Al", "Al", "Al", "Al", "Al", "Al", "Al", "Al", "Al", "Al", "Al", "Al", "Al", "Al", "Al", "Al", "Al", "Al", "Al", "Al", "Al", "Al", "Al", "Al", "Al", "Al", "Al", "Al", "Al", "Al", "Al", "Al", "Al", "Al", "Al", "Al", "Al", "Al", "Al", "Al", "Al", "Al", "Al", "Al", "Pb", "Al", "Al", "Al", "Al", "Al", "Al", "Al", "Al", "Al", "Al", "Al", "Al", "Al", "Al", "Al", "Al", "Al", "Al", "Al", "Al", "Al", "Al", "Al", "Al", "Al", "Al", "Al", "Al"], "cell": [[8.470856, 0.0, 0.0], [0.0, 8.470856, 0.0], [0.0, -1.976533, 22.169873]], "positions": [[0.743896, 6.493576, 17.326321], [2.153231, 0.279568, 16.637632], [0.756024, 1.524859, 18.632006], [2.184435, 4.215779, 18.934838], [0.711018, -1.759788, 19.973832], [2.141178, 0.459026, 20.702203], [0.713472, 2.833995, 21.200996], [2.089571, 5.172804, 21.78103], [0.699229, 1.048619, 0.515002], [2.11458, 3.396438, 1.089553], [0.697369, 5.770836, 1.660333], [2.108988, 8.025875, 2.348828], [0.698803, 2.065957, 3.195108], [2.113356, 4.503328, 3.629334], [0.698085, 6.351611, 5.290096], [2.109724, 0.300166, 4.888043], [0.715515, 2.67063, 16.065031], [2.092229, 4.986828, 15.446066], [0.700549, -1.120238, 14.67469], [2.11998, 1.240733, 14.073225], [0.695846, 3.579159, 13.411283], [2.108702, 5.907941, 12.753543], [0.69999, -0.185634, 12.069862], [2.111692, 2.15581, 11.432872], [0.698867, 4.512599, 10.759393], [2.110685, 6.853944, 10.100665], [0.698631, 0.730883, 9.418242], [2.110513, 3.083218, 8.822374], [0.698487, 5.449874, 8.094357], [2.109947, 7.752411, 7.436916], [0.698237, 1.682122, 6.801152], [2.109423, 3.984273, 6.209564], [3.521544, 6.344553, 17.359175], [4.889857, 0.279568, 16.637632], [3.521544, 1.70499, 18.64077], [4.858652, 4.215779, 18.934838], [3.521544, -1.834984, 19.980308], [4.901909, 0.459026, 20.702203], [3.521544, 2.869626, 21.180207], [4.953516, 5.172804, 21.78103], [3.521544, 1.025493, 0.513212], [4.928507, 3.396438, 1.089553], [3.521544, 5.776328, 1.639388], [4.934099, 8.025875, 2.348828], [3.521544, 2.066259, 3.194967], [4.929731, 4.503328, 3.629334], [3.521544, 6.350583, 5.293101], [4.933363, 0.300166, 4.888043], [3.521544, 2.742018, 16.123056], [4.950859, 4.986828, 15.446066], [3.521544, -1.149536, 14.686974], [4.923107, 1.240733, 14.073225], [3.521544, 3.58115, 13.425606], [4.934385, 5.907941, 12.753543], [3.521544, -0.191443, 12.076086], [4.931396, 2.15581, 11.432872], [3.521544, 4.51244, 10.764132], [4.932403, 6.853944, 10.100665], [3.521544, 0.730124, 9.418384], [4.932575, 3.083218, 8.822374], [3.521544, 5.449372, 8.094623], [4.933141, 7.752411, 7.436916], [3.521544, 1.682305, 6.799609], [4.933664, 3.984273, 6.209564], [6.299192, 6.493576, 17.326321], [7.756972, 0.28809, 16.63372], [6.287063, 1.524859, 18.632006], [7.756972, 4.119155, 18.621863], [6.332069, -1.759788, 19.973832], [7.756972, 0.486856, 20.696663], [6.329616, 2.833995, 21.200996], [7.756972, 5.189126, 21.8053], [6.343858, 1.048619, 0.515002], [7.756972, 3.399269, 1.094942], [6.345718, 5.770836, 1.660333], [7.756972, 8.030679, 2.349918], [6.344284, 2.065957, 3.195108], [7.756972, 4.497669, 3.636107], [6.345003, 6.351611, 5.290096], [7.756972, 0.30088, 4.889371], [6.327572, 2.67063, 16.065031], [7.756972, 5.008965, 15.420792], [6.342538, -1.120238, 14.67469], [7.756972, 1.241578, 14.069642], [6.347241, 3.579159, 13.411283], [7.756972, 5.916407, 12.743994], [6.343098, -0.185634, 12.069862], [7.756972, 2.154929, 11.432422], [6.34422, 4.512599, 10.759393], [7.756972, 6.854833, 10.097397], [6.344456, 0.730883, 9.418242], [7.756972, 3.082768, 8.823758], [6.344601, 5.449874, 8.094357], [7.756972, 7.752654, 7.437024], [6.344851, 1.682122, 6.801152], [7.756972, 3.984467, 6.213818]]}, "relaxed_by_dft_angstrom": {"symbols": ["Al", "Al", "Al", "Al", "Al", "Al", "Al", "Al", "Al", "Al", "Al", "Al", "Al", "Al", "Al", "Al", "Al", "Al", "Al", "Al", "Al", "Al", "Al", "Al", "Al", "Al", "Al", "Al", "Al", "Al", "Al", "Al", "Al", "Al", "Al", "Al", "Al", "Al", "Al", "Al", "Al", "Al", "Al", "Al", "Al", "Al", "Al", "Al", "Al", "Al", "Al", "Al", "Al", "Al", "Al", "Al", "Al", "Al", "Al", "Al", "Al", "Al", "Al", "Al", "Al", "Al", "Al", "Pb", "Al", "Al", "Al", "Al", "Al", "Al", "Al", "Al", "Al", "Al", "Al", "Al", "Al", "Al", "Al", "Al", "Al", "Al", "Al", "Al", "Al", "Al", "Al", "Al", "Al", "Al", "Al", "Al"], "cell": [[8.470856, 0.0, 0.0], [0.0, 8.470856, 0.0], [0.0, -1.976533, 22.169873]], "positions": [[0.749791, 6.450323, 17.305792], [2.146889, 0.261722, 16.728344], [0.767251, 1.608632, 18.64749], [2.190217, 4.244036, 18.937855], [0.711627, -1.775365, 19.95362], [2.133646, 0.445286, 20.669488], [0.711751, 2.839798, 21.201447], [2.100848, 5.177386, 21.769086], [0.700502, 1.054112, 0.498871], [2.113029, 3.401296, 1.06331], [0.698571, 5.778487, 1.654587], [2.107203, 8.034314, 2.339989], [0.697852, 2.055272, 3.195161], [2.111574, 4.499143, 3.614939], [0.697943, 6.350081, 5.304756], [2.109736, 0.293923, 4.886138], [0.716772, 2.650202, 16.064486], [2.099067, 4.962293, 15.418861], [0.699459, -1.107687, 14.702153], [2.118627, 1.229038, 14.099728], [0.694705, 3.575886, 13.399008], [2.108074, 5.920463, 12.763265], [0.699401, -0.188779, 12.080175], [2.109681, 2.150157, 11.441521], [0.69888, 4.519381, 10.764658], [2.109612, 6.854603, 10.098293], [0.697419, 0.73401, 9.42515], [2.109887, 3.091042, 8.826227], [0.698117, 5.449125, 8.087582], [2.109468, 7.754577, 7.441761], [0.698028, 1.681301, 6.800723], [2.109078, 3.980324, 6.20327], [3.521544, 6.305492, 17.334992], [4.896198, 0.261722, 16.728344], [3.521544, 1.752129, 18.653481], [4.85287, 4.244036, 18.937855], [3.521544, -1.821694, 19.952442], [4.909442, 0.445286, 20.669488], [3.521544, 2.861313, 21.187159], [4.942239, 5.177386, 21.769086], [3.521544, 1.034114, 0.502013], [4.930059, 3.401296, 1.06331], [3.521544, 5.784439, 1.641062], [4.935885, 8.034314, 2.339989], [3.521544, 2.053835, 3.19617], [4.931514, 4.499143, 3.614939], [3.521544, 6.346977, 5.304996], [4.933351, 0.293923, 4.886138], [3.521544, 2.710551, 16.113297], [4.94402, 4.962293, 15.418861], [3.521544, -1.131804, 14.709309], [4.924461, 1.229038, 14.099728], [3.521544, 3.57637, 13.406417], [4.935014, 5.920463, 12.763265], [3.521544, -0.193582, 12.082152], [4.933406, 2.150157, 11.441521], [3.521544, 4.518817, 10.768392], [4.933475, 6.854603, 10.098293], [3.521544, 0.734207, 9.425717], [4.933201, 3.091042, 8.826227], [3.521544, 5.44921, 8.089459], [4.93362, 7.754577, 7.441761], [3.521544, 1.680922, 6.799601], [4.93401, 3.980324, 6.20327], [6.293296, 6.450323, 17.305792], [7.756972, 0.273484, 16.742649], [6.275837, 1.608632, 18.64749], [7.756972, 4.146199, 18.579119], [6.331461, -1.775365, 19.95362], [7.756972, 0.471689, 20.653145], [6.331337, 2.839798, 21.201447], [7.756972, 5.196009, 21.804371], [6.342585, 1.054112, 0.498871], [7.756972, 3.401676, 1.06867], [6.344517, 5.778487, 1.654587], [7.756972, 8.037824, 2.337088], [6.345236, 2.055272, 3.195161], [7.756972, 4.499024, 3.621049], [6.345145, 6.350081, 5.304756], [7.756972, 0.296051, 4.885023], [6.326316, 2.650202, 16.064486], [7.756972, 4.986372, 15.405644], [6.343628, -1.107687, 14.702153], [7.756972, 1.229695, 14.100244], [6.348383, 3.575886, 13.399008], [7.756972, 5.927103, 12.759965], [6.343687, -0.188779, 12.080175], [7.756972, 2.14841, 11.437963], [6.344207, 4.519381, 10.764658], [7.756972, 6.854688, 10.096589], [6.345669, 0.73401, 9.42515], [7.756972, 3.088765, 8.826141], [6.344971, 5.449125, 8.087582], [7.756972, 7.754944, 7.439711], [6.345059, 1.681301, 6.800723], [7.756972, 3.980017, 6.205607]]}}, {"cell": "Σ9(221) tilt boundary with one Pb", "site": "in place of one Al, 0.2 Å from site 3, with like sites only 2.82 Å apart, 8 neighbours at 2.72–3.08 Å and the next at 3.43", "energy_from_the_grain_eV": -0.812, "k_mesh": [6, 6, 2], "energy_eV": -63253.299401148266, "stress_GPa": [[-0.0449, -0.0, -0.0], [-0.0, -0.2762, -0.0973], [-0.0, -0.0973, -1.0754]], "total_site_moment_bohr_magnetons": 0.0, "start_made_by": "relaxation in the learned potential PET-OMat", "start_angstrom": {"symbols": ["Al", "Al", "Al", "Al", "Al", "Al", "Al", "Al", "Al", "Al", "Al", "Al", "Al", "Al", "Al", "Al", "Al", "Al", "Al", "Al", "Al", "Al", "Al", "Al", "Al", "Al", "Al", "Al", "Al", "Al", "Al", "Pb", "Al", "Al", "Al", "Al", "Al", "Al", "Al", "Al", "Al", "Al", "Al", "Al", "Al", "Al", "Al", "Al", "Al", "Al", "Al", "Al", "Al", "Al", "Al", "Al", "Al", "Al", "Al", "Al", "Al", "Al", "Al", "Al", "Al", "Al", "Al", "Al", "Al", "Al", "Al", "Al", "Al", "Al", "Al", "Al", "Al", "Al", "Al", "Al", "Al", "Al", "Al", "Al", "Al", "Al", "Al", "Al", "Al", "Al", "Al", "Al", "Al", "Al", "Al", "Al"], "cell": [[8.470856, 0.0, 0.0], [0.0, 8.470856, 0.0], [0.0, -1.976533, 22.169873]], "positions": [[0.697496, 6.204529, 17.35823], [2.109734, 0.149067, 16.912633], [0.692857, 1.921692, 18.616691], [2.109734, 4.351666, 19.007328], [0.694096, -1.7176, 19.928031], [2.109734, 0.557961, 20.508981], [0.692203, 2.993384, 21.136984], [2.109734, 5.306895, 21.79394], [0.69105, 1.148083, 0.412009], [2.109734, 3.500854, 0.8905], [0.649861, 5.912469, 1.579466], [2.109734, 8.157869, 2.320806], [0.695169, 2.166627, 3.004558], [2.109734, 4.58058, 3.339211], [0.683803, 6.741189, 4.558184], [2.109734, 0.63155, 4.871307], [0.698209, 2.552314, 16.059245], [2.109734, 4.842018, 15.449932], [0.697412, -1.236991, 14.804044], [2.109734, 1.08125, 14.175472], [0.696437, 3.445073, 13.440884], [2.109734, 5.80629, 12.827479], [0.695694, -0.315429, 12.170706], [2.109734, 2.013176, 11.518992], [0.697634, 4.408011, 10.847321], [2.109734, 6.761214, 10.167007], [0.703505, 0.578453, 9.499721], [2.109734, 2.961606, 8.941333], [0.66007, 5.383968, 8.240884], [2.109734, 7.557144, 7.25642], [0.673526, 1.554207, 6.986384], [2.109734, 4.051079, 6.013217], [3.521972, 6.204529, 17.35823], [4.93373, 0.149418, 16.907444], [3.526611, 1.921692, 18.616691], [4.937507, 4.352485, 19.006839], [3.525372, -1.7176, 19.928031], [4.932147, 0.577583, 20.552613], [3.527266, 2.993384, 21.136984], [4.948512, 5.312087, 21.780847], [3.528418, 1.148083, 0.412009], [4.936004, 3.525854, 0.982412], [3.569607, 5.912469, 1.579466], [4.948977, 8.169158, 2.327386], [3.524299, 2.166627, 3.004558], [4.931559, 4.528267, 3.640686], [3.535665, 6.741189, 4.558184], [4.950775, 0.567025, 4.872219], [3.521259, 2.552314, 16.059245], [4.933433, 4.840772, 15.448149], [3.522056, -1.236991, 14.804044], [4.933616, 1.086001, 14.169987], [3.523031, 3.445073, 13.440884], [4.935352, 5.805329, 12.828985], [3.523774, -0.315429, 12.170706], [4.933013, 2.017761, 11.496722], [3.521834, 4.408011, 10.847321], [4.94783, 6.769801, 10.174385], [3.515963, 0.578453, 9.499721], [4.928504, 2.99491, 8.909778], [3.559398, 5.383968, 8.240884], [4.913983, 7.630161, 7.349909], [3.545942, 1.554207, 6.986384], [5.011511, 3.945546, 6.26258], [6.345162, 6.203676, 17.352779], [7.756594, 0.149418, 16.907444], [6.345162, 1.916456, 18.623182], [7.752817, 4.352485, 19.006839], [6.345162, -1.697699, 19.912789], [7.758177, 0.577583, 20.552613], [6.345162, 2.989739, 21.161731], [7.741812, 5.312087, 21.780847], [6.345162, 1.164471, 0.410552], [7.75432, 3.525854, 0.982412], [6.345162, 5.875065, 1.666309], [7.741347, 8.169158, 2.327386], [6.345162, 2.163887, 3.039725], [7.758765, 4.528267, 3.640686], [6.345162, 6.451117, 5.181126], [7.739549, 0.567025, 4.872219], [6.345162, 2.552491, 16.062123], [7.756891, 4.840772, 15.448149], [6.345162, -1.233936, 14.801613], [7.756708, 1.086001, 14.169987], [6.345162, 3.445541, 13.43425], [7.754973, 5.805329, 12.828985], [6.345162, -0.304517, 12.167198], [7.757311, 2.017761, 11.496722], [6.345162, 4.411995, 10.825546], [7.742494, 6.769801, 10.174385], [6.345162, 0.600003, 9.464819], [7.76182, 2.99491, 8.909778], [6.345162, 5.40266, 8.155342], [7.776341, 7.630161, 7.349909], [6.345162, 1.626539, 6.942914], [7.678813, 3.945546, 6.26258]]}, "relaxed_by_dft_angstrom": {"symbols": ["Al", "Al", "Al", "Al", "Al", "Al", "Al", "Al", "Al", "Al", "Al", "Al", "Al", "Al", "Al", "Al", "Al", "Al", "Al", "Al", "Al", "Al", "Al", "Al", "Al", "Al", "Al", "Al", "Al", "Al", "Al", "Pb", "Al", "Al", "Al", "Al", "Al", "Al", "Al", "Al", "Al", "Al", "Al", "Al", "Al", "Al", "Al", "Al", "Al", "Al", "Al", "Al", "Al", "Al", "Al", "Al", "Al", "Al", "Al", "Al", "Al", "Al", "Al", "Al", "Al", "Al", "Al", "Al", "Al", "Al", "Al", "Al", "Al", "Al", "Al", "Al", "Al", "Al", "Al", "Al", "Al", "Al", "Al", "Al", "Al", "Al", "Al", "Al", "Al", "Al", "Al", "Al", "Al", "Al", "Al", "Al"], "cell": [[8.470856, 0.0, 0.0], [0.0, 8.470856, 0.0], [0.0, -1.976533, 22.169873]], "positions": [[0.695793, 6.202078, 17.358636], [2.109734, 0.148224, 16.920693], [0.69476, 1.933243, 18.616329], [2.109734, 4.360117, 19.01128], [0.69425, -1.715524, 19.929934], [2.109734, 0.561688, 20.518437], [0.693549, 2.988448, 21.146209], [2.109734, 5.301754, 21.795086], [0.693751, 1.147653, 0.417109], [2.109734, 3.505123, 0.909113], [0.664151, 5.901848, 1.607089], [2.109734, 8.156043, 2.333491], [0.691931, 2.140951, 3.029834], [2.109734, 4.535878, 3.390911], [0.681986, 6.732904, 4.505112], [2.109734, 0.607037, 4.883188], [0.697135, 2.556461, 16.056818], [2.109734, 4.843518, 15.447696], [0.697387, -1.231306, 14.805407], [2.109734, 1.085198, 14.173723], [0.695295, 3.449996, 13.432844], [2.109734, 5.811659, 12.828701], [0.694988, -0.314759, 12.161975], [2.109734, 2.015076, 11.510712], [0.696781, 4.420769, 10.837085], [2.109734, 6.762587, 10.167203], [0.703627, 0.589768, 9.486868], [2.109734, 2.974645, 8.950913], [0.662873, 5.397297, 8.220062], [2.109734, 7.592131, 7.2978], [0.674813, 1.573479, 6.967098], [2.109734, 4.032546, 6.06024], [3.523675, 6.202078, 17.358636], [4.933094, 0.151505, 16.913345], [3.524708, 1.933243, 18.616329], [4.93733, 4.359799, 19.013927], [3.525218, -1.715524, 19.929934], [4.932724, 0.57684, 20.547362], [3.525919, 2.988448, 21.146209], [4.942547, 5.30552, 21.79005], [3.525717, 1.147653, 0.417109], [4.933994, 3.517522, 0.976673], [3.555317, 5.901848, 1.607089], [4.943298, 8.16111, 2.340313], [3.527537, 2.140951, 3.029834], [4.939593, 4.49677, 3.618665], [3.537482, 6.732904, 4.505112], [4.951267, 0.547407, 4.888841], [3.522333, 2.556461, 16.056818], [4.934577, 4.842199, 15.443855], [3.522081, -1.231306, 14.805407], [4.934551, 1.089178, 14.165719], [3.524173, 3.449996, 13.432844], [4.935238, 5.812282, 12.826619], [3.52448, -0.314759, 12.161975], [4.9331, 2.02282, 11.484133], [3.522687, 4.420769, 10.837085], [4.943977, 6.769984, 10.165712], [3.515841, 0.589768, 9.486868], [4.928227, 3.012812, 8.89555], [3.556595, 5.397297, 8.220062], [4.910567, 7.646446, 7.369385], [3.544655, 1.573479, 6.967098], [5.011902, 3.943373, 6.243104], [6.345162, 6.20391, 17.354465], [7.75723, 0.151505, 16.913345], [6.345162, 1.927966, 18.623374], [7.752995, 4.359799, 19.013927], [6.345162, -1.70137, 19.921135], [7.7576, 0.57684, 20.547362], [6.345162, 2.987208, 21.171498], [7.747777, 5.30552, 21.79005], [6.345162, 1.160352, 0.413154], [7.75633, 3.517522, 0.976673], [6.345162, 5.879271, 1.67346], [7.747026, 8.16111, 2.340313], [6.345162, 2.121879, 3.059357], [7.750731, 4.49677, 3.618665], [6.345162, 6.424163, 5.197888], [7.739057, 0.547407, 4.888841], [6.345162, 2.554183, 16.057953], [7.755747, 4.842199, 15.443855], [6.345162, -1.228484, 14.80372], [7.755773, 1.089178, 14.165719], [6.345162, 3.449445, 13.423901], [7.755087, 5.812282, 12.826619], [6.345162, -0.305229, 12.155221], [7.757224, 2.02282, 11.484133], [6.345162, 4.423547, 10.813029], [7.746347, 6.769984, 10.165712], [6.345162, 0.611601, 9.453015], [7.762097, 3.012812, 8.89555], [6.345162, 5.404432, 8.132107], [7.779757, 7.646446, 7.369385], [6.345162, 1.638139, 6.929339], [7.678422, 3.943373, 6.243104]]}}, {"cell": "clean Σ5(100) twist boundary", "dft_version": "0.2.0", "k_mesh": [6, 6, 3], "energy_eV": -54036.166328164334, "stress_GPa": [[-0.0822, -0.0, -0.0], [-0.0, -0.0822, -0.0], [-0.0, -0.0, 0.0607]], "total_site_moment_bohr_magnetons": 0.0, "start_made_by": "relaxation in the learned potential PET-OMat", "start_angstrom": {"symbols": ["Al", "Al", "Al", "Al", "Al", "Al", "Al", "Al", "Al", "Al", "Al", "Al", "Al", "Al", "Al", "Al", "Al", "Al", "Al", "Al", "Al", "Al", "Al", "Al", "Al", "Al", "Al", "Al", "Al", "Al", "Al", "Al", "Al", "Al", "Al", "Al", "Al", "Al", "Al", "Al", "Al", "Al", "Al", "Al", "Al", "Al", "Al", "Al", "Al", "Al", "Al", "Al", "Al", "Al", "Al", "Al", "Al", "Al", "Al", "Al", "Al", "Al", "Al", "Al", "Al", "Al", "Al", "Al", "Al", "Al", "Al", "Al", "Al", "Al", "Al", "Al", "Al", "Al", "Al", "Al", "Al", "Al", "Al", "Al", "Al", "Al", "Al", "Al", "Al", "Al", "Al", "Al", "Al", "Al", "Al", "Al", "Al", "Al", "Al", "Al"], "cell": [[8.470856, -2.823619, 0.0], [2.823619, 8.470856, 0.0], [0.0, 0.0, 20.58118]], "positions": [[8.517348, 2.844556, 16.66995], [2.781932, 2.82742, 16.66995], [2.834589, 5.615518, 16.66995], [8.473259, -2.81125, 16.311256], [8.464691, 0.056458, 16.66995], [9.920621, 4.264508, 18.564726], [4.254542, 4.212245, 18.564726], [7.044739, 1.459731, 18.564726], [1.37866, 1.407468, 18.564726], [9.885069, 1.424179, 18.669781], [8.473259, -2.81125, 0.010575], [8.441166, 0.01329, 0.010575], [8.47418, 2.868081, 0.010575], [2.8251, 2.803895, 0.010575], [2.858114, 5.658686, 0.010575], [1.37866, 1.407468, 2.037605], [9.885069, 1.424179, 1.93255], [9.920621, 4.264508, 2.037605], [4.254542, 4.212245, 2.037605], [7.044739, 1.459731, 2.037605], [2.781932, 2.82742, 3.932381], [2.834589, 5.615518, 3.932381], [5.64964, 2.835988, 4.291075], [8.464691, 0.056458, 3.932381], [8.517348, 2.844556, 3.932381], [3.141691, 6.536823, 14.222971], [8.15759, -0.864847, 14.222971], [7.596043, 3.151658, 14.222971], [9.885069, 1.424179, 14.581665], [3.703238, 2.520319, 14.222971], [7.943236, 1.160232, 12.328196], [1.678159, 2.305965, 12.328196], [9.621122, 3.366012, 12.328196], [3.356045, 4.511744, 12.328196], [5.64964, 2.835988, 12.22314], [9.885069, 1.424179, 10.301166], [3.654588, 2.527399, 10.301166], [3.13461, 6.488174, 10.301166], [8.16467, -0.816198, 10.301166], [7.644692, 3.144577, 10.301166], [3.356045, 4.511744, 8.274135], [8.473259, -2.81125, 8.379191], [7.943236, 1.160232, 8.274135], [1.678159, 2.305965, 8.274135], [9.621122, 3.366012, 8.274135], [8.15759, -0.864847, 6.37936], [7.596043, 3.151658, 6.37936], [9.885069, 1.424179, 6.020666], [3.703238, 2.520319, 6.37936], [3.141691, 6.536823, 6.37936], [2.870111, 0.020937, 16.66995], [8.42917, 5.651039, 16.66995], [5.658208, -0.03172, 16.66995], [5.64964, 2.835988, 16.311256], [5.641073, 5.703696, 16.66995], [4.273384, 1.44089, 18.564726], [7.078161, -1.434993, 18.564726], [4.22112, 7.106969, 18.564726], [7.025897, 4.231086, 18.564726], [4.237831, -1.39944, 18.669781], [5.64964, 2.835988, 0.010575], [5.617548, 5.660528, 0.010575], [2.826943, 0.044462, 0.010575], [8.472338, 5.627514, 0.010575], [5.681733, 0.011448, 0.010575], [7.025897, 4.231086, 2.037605], [4.237831, -1.39944, 1.93255], [4.273384, 1.44089, 2.037605], [7.078161, -1.434993, 2.037605], [4.22112, 7.106969, 2.037605], [8.42917, 5.651039, 3.932381], [5.658208, -0.03172, 3.932381], [0.002403, 0.012369, 4.291075], [5.641073, 5.703696, 3.932381], [2.870111, 0.020937, 3.932381], [5.96531, 0.889586, 14.222971], [5.333971, 4.782391, 14.222971], [1.948805, 0.328039, 14.222971], [4.237831, -1.39944, 14.581665], [9.350475, 5.343937, 14.222971], [5.119617, 6.80747, 12.328196], [7.325396, 5.129583, 12.328196], [3.973885, 0.542393, 12.328196], [6.179664, -1.135494, 12.328196], [0.002403, 0.012369, 12.22314], [4.237831, -1.39944, 10.301166], [9.301826, 5.351018, 10.301166], [5.958229, 0.840936, 10.301166], [5.341052, 4.83104, 10.301166], [1.997455, 0.320958, 10.301166], [6.179664, -1.135494, 8.274135], [5.64964, 2.835988, 8.379191], [5.119617, 6.80747, 8.274135], [7.325396, 5.129583, 8.274135], [3.973885, 0.542393, 8.274135], [5.333971, 4.782391, 6.37936], [1.948805, 0.328039, 6.37936], [4.237831, -1.39944, 6.020666], [9.350475, 5.343937, 6.37936], [5.96531, 0.889586, 6.37936]]}, "relaxed_by_dft_angstrom": {"symbols": ["Al", "Al", "Al", "Al", "Al", "Al", "Al", "Al", "Al", "Al", "Al", "Al", "Al", "Al", "Al", "Al", "Al", "Al", "Al", "Al", "Al", "Al", "Al", "Al", "Al", "Al", "Al", "Al", "Al", "Al", "Al", "Al", "Al", "Al", "Al", "Al", "Al", "Al", "Al", "Al", "Al", "Al", "Al", "Al", "Al", "Al", "Al", "Al", "Al", "Al", "Al", "Al", "Al", "Al", "Al", "Al", "Al", "Al", "Al", "Al", "Al", "Al", "Al", "Al", "Al", "Al", "Al", "Al", "Al", "Al", "Al", "Al", "Al", "Al", "Al", "Al", "Al", "Al", "Al", "Al", "Al", "Al", "Al", "Al", "Al", "Al", "Al", "Al", "Al", "Al", "Al", "Al", "Al", "Al", "Al", "Al", "Al", "Al", "Al", "Al"], "cell": [[8.470856, -2.823619, 0.0], [2.823619, 8.470856, 0.0], [0.0, 0.0, 20.58118]], "positions": [[8.516892, 2.835387, 16.662314], [2.782389, 2.836589, 16.662314], [2.825421, 5.615974, 16.662314], [8.473259, -2.811249, 16.359196], [8.47386, 0.056002, 16.662314], [9.909725, 4.260943, 18.573908], [4.250977, 4.223141, 18.573908], [7.048304, 1.448835, 18.573908], [1.389556, 1.411033, 18.573908], [9.885068, 1.424179, 18.658242], [8.473259, -2.811249, 0.010576], [8.453695, 0.012795, 0.010576], [8.473685, 2.855552, 0.010576], [2.825596, 2.816424, 0.010576], [2.845586, 5.659181, 0.010576], [1.389556, 1.411033, 2.028423], [9.885068, 1.424179, 1.944089], [9.909725, 4.260943, 2.028423], [4.250977, 4.223141, 2.028423], [7.048304, 1.448835, 2.028423], [2.782389, 2.836589, 3.940017], [2.825421, 5.615974, 3.940017], [5.64964, 2.835988, 4.243135], [8.47386, 0.056002, 3.940017], [8.516892, 2.835387, 3.940017], [3.134082, 6.541959, 14.230607], [8.165199, -0.869983, 14.230607], [7.590907, 3.144048, 14.230607], [9.885068, 1.424179, 14.533725], [3.708374, 2.527928, 14.230607], [7.933846, 1.153654, 12.319013], [1.684737, 2.296575, 12.319013], [9.614544, 3.375401, 12.319013], [3.365435, 4.518322, 12.319013], [5.64964, 2.835988, 12.234679], [9.885068, 1.424179, 10.301166], [3.66171, 2.53772, 10.301166], [3.12429, 6.495295, 10.301166], [8.174991, -0.823319, 10.301166], [7.637571, 3.134256, 10.301166], [3.365435, 4.518322, 8.283318], [8.473259, -2.811249, 8.367652], [7.933846, 1.153654, 8.283318], [1.684737, 2.296575, 8.283318], [9.614544, 3.375401, 8.283318], [8.165199, -0.869983, 6.371724], [7.590907, 3.144048, 6.371724], [9.885068, 1.424179, 6.068606], [3.708374, 2.527928, 6.371724], [3.134082, 6.541959, 6.371724], [2.869654, 0.011768, 16.662314], [8.429627, 5.660208, 16.662314], [5.649039, -0.031263, 16.662314], [5.64964, 2.835988, 16.359196], [5.650242, 5.703239, 16.662314], [4.262487, 1.437325, 18.573908], [7.074596, -1.424096, 18.573908], [4.224685, 7.096072, 18.573908], [7.036793, 4.234651, 18.573908], [4.237831, -1.39944, 18.658242], [5.64964, 2.835988, 0.010576], [5.630077, 5.660033, 0.010576], [2.826447, 0.031933, 0.010576], [8.472833, 5.640043, 0.010576], [5.669204, 0.011943, 0.010576], [7.036793, 4.234651, 2.028423], [4.237831, -1.39944, 1.944089], [4.262487, 1.437325, 2.028423], [7.074596, -1.424096, 2.028423], [4.224685, 7.096072, 2.028423], [8.429627, 5.660208, 3.940017], [5.649039, -0.031263, 3.940017], [0.002403, 0.01237, 4.243135], [5.650242, 5.703239, 3.940017], [2.869654, 0.011768, 3.940017], [5.957701, 0.894722, 14.230607], [5.34158, 4.777254, 14.230607], [1.943669, 0.32043, 14.230607], [4.237831, -1.39944, 14.533725], [9.355611, 5.351546, 14.230607], [5.110227, 6.800892, 12.319013], [7.331974, 5.120194, 12.319013], [3.967307, 0.551783, 12.319013], [6.189053, -1.128916, 12.319013], [0.002403, 0.01237, 12.234679], [4.237831, -1.39944, 10.301166], [9.308947, 5.361338, 10.301166], [5.947909, 0.848057, 10.301166], [5.351372, 4.823919, 10.301166], [1.990334, 0.310638, 10.301166], [6.189053, -1.128916, 8.283318], [5.64964, 2.835988, 8.367652], [5.110227, 6.800892, 8.283318], [7.331974, 5.120194, 8.283318], [3.967307, 0.551783, 8.283318], [5.34158, 4.777254, 6.371724], [1.943669, 0.32043, 6.371724], [4.237831, -1.39944, 6.068606], [9.355611, 5.351546, 6.371724], [5.957701, 0.894722, 6.371724]]}}, {"cell": "Σ5(100) twist boundary with one Pb", "site": "in place of one Al, 0.1 Å from site 2, 12 neighbours at 2.98–3.09 Å and the next at 3.94", "energy_from_the_grain_eV": -0.828, "k_mesh": [6, 6, 3], "energy_eV": -65415.54043381838, "stress_GPa": [[-0.8375, -0.0, 0.0], [-0.0, -0.8375, 0.0], [0.0, 0.0, -0.7585]], "total_site_moment_bohr_magnetons": 0.0, "start_made_by": "relaxation in the learned potential PET-OMat", "start_angstrom": {"symbols": ["Al", "Al", "Al", "Al", "Al", "Al", "Al", "Al", "Al", "Al", "Al", "Al", "Al", "Al", "Al", "Al", "Al", "Al", "Al", "Al", "Al", "Al", "Al", "Al", "Al", "Al", "Al", "Al", "Al", "Al", "Al", "Al", "Al", "Al", "Al", "Al", "Al", "Al", "Al", "Al", "Al", "Al", "Al", "Al", "Al", "Al", "Al", "Al", "Al", "Al", "Al", "Al", "Al", "Al", "Al", "Al", "Al", "Al", "Al", "Al", "Al", "Al", "Al", "Al", "Al", "Al", "Al", "Al", "Al", "Al", "Al", "Al", "Pb", "Al", "Al", "Al", "Al", "Al", "Al", "Al", "Al", "Al", "Al", "Al", "Al", "Al", "Al", "Al", "Al", "Al", "Al", "Al", "Al", "Al", "Al", "Al", "Al", "Al", "Al", "Al"], "cell": [[8.470856, -2.823619, 0.0], [2.823619, 8.470856, 0.0], [0.0, 0.0, 20.58118]], "positions": [[8.523123, 2.839338, 16.653064], [2.777593, 2.839575, 16.653064], [2.828724, 5.61573, 16.653801], [8.473976, -2.807781, 16.358987], [8.471992, 0.063182, 16.653801], [9.91386, 4.262932, 18.557405], [4.257073, 4.225823, 18.549871], [7.043643, 1.45309, 18.549871], [1.386855, 1.41598, 18.557405], [9.885785, 1.427647, 18.636466], [8.473976, -2.807781, -0.012146], [8.449683, 0.027028, -0.026939], [8.463211, 2.85126, -0.027208], [2.837503, 2.827653, -0.027208], [2.851033, 5.651886, -0.026939], [1.427321, 1.448139, 1.950572], [9.885785, 1.427647, 1.914858], [9.873394, 4.230774, 1.950572], [4.244317, 4.20378, 2.011077], [7.056399, 1.475134, 2.011077], [2.779337, 2.786647, 3.943746], [2.816152, 5.505831, 3.955118], [5.650357, 2.839457, 4.247475], [8.484564, 0.173082, 3.955118], [8.521379, 2.892267, 3.943746], [3.136528, 6.548649, 14.236364], [8.164188, -0.869736, 14.236364], [7.590302, 3.149807, 14.23673], [9.885785, 1.427647, 14.528675], [3.710412, 2.529106, 14.23673], [7.937709, 1.155183, 12.338219], [1.68506, 2.297573, 12.334451], [9.615655, 3.381341, 12.334451], [3.363006, 4.52373, 12.338219], [5.650357, 2.839457, 12.255911], [9.885785, 1.427647, 10.335317], [3.665472, 2.535071, 10.341036], [3.121893, 6.503455, 10.318317], [8.178822, -0.824541, 10.318317], [7.635243, 3.143842, 10.341036], [3.37805, 4.499001, 8.34052], [8.473976, -2.807781, 8.361458], [7.922665, 1.179912, 8.34052], [1.695661, 2.308285, 8.327036], [9.605054, 3.370628, 8.327036], [8.173486, -0.781346, 6.457156], [7.585708, 3.131888, 6.392322], [9.885785, 1.427647, 6.105356], [3.715007, 2.547026, 6.392322], [3.12723, 6.46026, 6.457156], [2.874083, 0.017823, 16.653801], [8.426632, 5.661091, 16.653801], [5.650238, -0.033308, 16.653064], [5.650357, 2.839457, 16.357203], [5.650477, 5.712222, 16.653064], [4.263991, 1.446172, 18.549871], [7.073834, -1.424046, 18.557405], [4.226881, 7.102959, 18.557405], [7.036723, 4.232742, 18.549871], [4.238548, -1.395971, 18.636466], [5.650357, 2.839457, -0.011654], [5.638555, 5.652312, -0.027208], [2.837928, 0.040131, -0.026939], [8.462787, 5.638782, -0.026939], [5.66216, 0.026602, -0.027208], [7.01468, 4.245497, 2.011077], [4.238548, -1.395971, 1.914858], [4.286034, 1.433417, 2.011077], [7.041676, -1.383579, 1.950572], [4.259039, 7.062493, 1.950572], [8.316732, 5.673663, 3.955118], [5.703167, -0.031563, 3.943746], [0.00312, 0.015838, 4.270825], [5.597548, 5.710477, 3.943746], [2.983983, 0.00525, 3.955118], [5.960708, 0.899512, 14.23673], [5.340007, 4.779402, 14.23673], [1.941165, 0.325628, 14.236364], [4.238548, -1.395971, 14.528675], [9.359549, 5.353286, 14.236364], [5.108472, 6.804754, 12.334451], [7.334631, 5.126808, 12.338219], [3.966084, 0.552107, 12.338219], [6.192242, -1.125841, 12.334451], [0.00312, 0.015838, 12.246972], [4.238548, -1.395971, 10.335317], [9.314354, 5.36792, 10.318317], [5.954744, 0.85457, 10.341036], [5.345971, 4.824343, 10.341036], [1.98636, 0.310994, 10.318317], [6.181529, -1.11524, 8.327036], [5.650357, 2.839457, 8.397847], [5.119185, 6.794153, 8.327036], [7.309902, 5.111765, 8.34052], [3.990813, 0.56715, 8.34052], [5.357927, 4.774807, 6.392322], [2.029555, 0.316329, 6.457156], [4.238548, -1.395971, 6.105356], [9.271159, 5.362584, 6.457156], [5.942788, 0.904106, 6.392322]]}, "relaxed_by_dft_angstrom": {"symbols": ["Al", "Al", "Al", "Al", "Al", "Al", "Al", "Al", "Al", "Al", "Al", "Al", "Al", "Al", "Al", "Al", "Al", "Al", "Al", "Al", "Al", "Al", "Al", "Al", "Al", "Al", "Al", "Al", "Al", "Al", "Al", "Al", "Al", "Al", "Al", "Al", "Al", "Al", "Al", "Al", "Al", "Al", "Al", "Al", "Al", "Al", "Al", "Al", "Al", "Al", "Al", "Al", "Al", "Al", "Al", "Al", "Al", "Al", "Al", "Al", "Al", "Al", "Al", "Al", "Al", "Al", "Al", "Al", "Al", "Al", "Al", "Al", "Pb", "Al", "Al", "Al", "Al", "Al", "Al", "Al", "Al", "Al", "Al", "Al", "Al", "Al", "Al", "Al", "Al", "Al", "Al", "Al", "Al", "Al", "Al", "Al", "Al", "Al", "Al", "Al"], "cell": [[8.470856, -2.823619, 0.0], [2.823619, 8.470856, 0.0], [0.0, 0.0, 20.58118]], "positions": [[8.523692, 2.842349, 16.65499], [2.777023, 2.836564, 16.65499], [2.827743, 5.616796, 16.657261], [8.473976, -2.807781, 16.357313], [8.472971, 0.062118, 16.657261], [9.913079, 4.266542, 18.562542], [4.255172, 4.225593, 18.551713], [7.045543, 1.45332, 18.551713], [1.387636, 1.412371, 18.562542], [9.885785, 1.427647, 18.641481], [8.473976, -2.807781, 0.002927], [8.452418, 0.025718, -0.01695], [8.467496, 2.859668, -0.019349], [2.833219, 2.819246, -0.019349], [2.848297, 5.653195, -0.01695], [1.424985, 1.446747, 1.958984], [9.885785, 1.427647, 1.917471], [9.87573, 4.232167, 1.958984], [4.243894, 4.204454, 2.0074], [7.056821, 1.474459, 2.0074], [2.78211, 2.787245, 3.93457], [2.819393, 5.50647, 3.952015], [5.650357, 2.839457, 4.24841], [8.481322, 0.172443, 3.952015], [8.518605, 2.891668, 3.93457], [3.138611, 6.548651, 14.237123], [8.162104, -0.869738, 14.237123], [7.591689, 3.151313, 14.235613], [9.885785, 1.427647, 14.53825], [3.709026, 2.527601, 14.235613], [7.938192, 1.155506, 12.337688], [1.683833, 2.300211, 12.33447], [9.616882, 3.378703, 12.33447], [3.362523, 4.523407, 12.337688], [5.650357, 2.839457, 12.253372], [9.885785, 1.427647, 10.330655], [3.663852, 2.535584, 10.334469], [3.124751, 6.502157, 10.317653], [8.175964, -0.823244, 10.317653], [7.636863, 3.143329, 10.334469], [3.375552, 4.501269, 8.33319], [8.473976, -2.807781, 8.35948], [7.925163, 1.177644, 8.33319], [1.69183, 2.309947, 8.320637], [9.608885, 3.368967, 8.320637], [8.165913, -0.775982, 6.453713], [7.589181, 3.132027, 6.388995], [9.885785, 1.427647, 6.09044], [3.711534, 2.546886, 6.388995], [3.134802, 6.454896, 6.453713], [2.873019, 0.016843, 16.657261], [8.427696, 5.662071, 16.657261], [5.65325, -0.033878, 16.65499], [5.650357, 2.839457, 16.351215], [5.647465, 5.712792, 16.65499], [4.264221, 1.444271, 18.551713], [7.077443, -1.423265, 18.562542], [4.223272, 7.102178, 18.562542], [7.036494, 4.234642, 18.551713], [4.238548, -1.395971, 18.641481], [5.650357, 2.839457, -0.011712], [5.630146, 5.656595, -0.019349], [2.836619, 0.037396, -0.01695], [8.464096, 5.641517, -0.01695], [5.670568, 0.022318, -0.019349], [7.015355, 4.245921, 2.0074], [4.238548, -1.395971, 1.917471], [4.28536, 1.432993, 2.0074], [7.043068, -1.385916, 1.958984], [4.257647, 7.06483, 1.958984], [8.317371, 5.670421, 3.952015], [5.702569, -0.028791, 3.93457], [0.00312, 0.015838, 4.300297], [5.598146, 5.707704, 3.93457], [2.983344, 0.008492, 3.952015], [5.962213, 0.898125, 14.235613], [5.338501, 4.780788, 14.235613], [1.941163, 0.32771, 14.237123], [4.238548, -1.395971, 14.53825], [9.359552, 5.351203, 14.237123], [5.111112, 6.805981, 12.33447], [7.334308, 5.127291, 12.337688], [3.966407, 0.551623, 12.337688], [6.189603, -1.127068, 12.33447], [0.00312, 0.015838, 12.246733], [4.238548, -1.395971, 10.330655], [9.313058, 5.365063, 10.317653], [5.95423, 0.852951, 10.334469], [5.346485, 4.825962, 10.334469], [1.987657, 0.313851, 10.317653], [6.179867, -1.11907, 8.320637], [5.650357, 2.839457, 8.39332], [5.120848, 6.797984, 8.320637], [7.31217, 5.114263, 8.33319], [3.988545, 0.564651, 8.33319], [5.357787, 4.77828, 6.388995], [2.034918, 0.323901, 6.453713], [4.238548, -1.395971, 6.09044], [9.265796, 5.355012, 6.453713], [5.942928, 0.900633, 6.388995]]}}, {"cell": "Σ5(100) twist boundary with one Pb", "site": "in place of one Al, 0.2 Å from site 1, with like sites only 2.62 Å apart, 11 neighbours at 2.74–3.36 Å and the next at 3.73", "energy_from_the_grain_eV": -0.663, "k_mesh": [6, 6, 3], "energy_eV": -65415.37561807971, "stress_GPa": [[-0.9048, -0.0009, 0.1369], [-0.0009, -0.7386, -0.2088], [0.1369, -0.2088, -0.7575]], "total_site_moment_bohr_magnetons": 0.0, "start_made_by": "relaxation in the learned potential PET-OMat", "start_angstrom": {"symbols": ["Al", "Al", "Al", "Al", "Al", "Al", "Al", "Al", "Al", "Al", "Al", "Al", "Al", "Al", "Al", "Al", "Al", "Al", "Al", "Al", "Al", "Al", "Al", "Al", "Al", "Al", "Al", "Al", "Al", "Al", "Al", "Al", "Al", "Al", "Al", "Al", "Al", "Al", "Al", "Al", "Al", "Al", "Al", "Al", "Al", "Al", "Pb", "Al", "Al", "Al", "Al", "Al", "Al", "Al", "Al", "Al", "Al", "Al", "Al", "Al", "Al", "Al", "Al", "Al", "Al", "Al", "Al", "Al", "Al", "Al", "Al", "Al", "Al", "Al", "Al", "Al", "Al", "Al", "Al", "Al", "Al", "Al", "Al", "Al", "Al", "Al", "Al", "Al", "Al", "Al", "Al", "Al", "Al", "Al", "Al", "Al", "Al", "Al", "Al", "Al"], "cell": [[8.470856, -2.823619, 0.0], [2.823619, 8.470856, 0.0], [0.0, 0.0, 20.58118]], "positions": [[8.559205, 2.754462, 16.672247], [2.823166, 2.747103, 16.668299], [2.907402, 5.537125, 16.6173], [8.476231, -2.852225, 16.385793], [8.552693, -0.014114, 16.696191], [9.976243, 4.169115, 18.554335], [4.312257, 4.137813, 18.561427], [7.105265, 1.356349, 18.568207], [1.451459, 1.316853, 18.578437], [9.965875, 1.348263, 18.644018], [8.545629, -2.897757, -0.011695], [8.530357, -0.083686, -0.013129], [8.552646, 2.748531, -0.003442], [2.917689, 2.693504, -0.037538], [2.93466, 5.571901, -0.022175], [1.468519, 1.285605, 1.996263], [10.026749, 1.288514, 1.865762], [10.043116, 4.176641, 1.981996], [4.315214, 4.121406, 1.998033], [7.089304, 1.311601, 1.986944], [2.81921, 2.727569, 3.922572], [2.976338, 5.548879, 3.997162], [5.543474, 2.65877, 4.072613], [8.570716, -0.050346, 3.884325], [8.687234, 2.660189, 3.704693], [3.060179, 6.62845, 14.23654], [8.086178, -0.778224, 14.263167], [7.549505, 3.253276, 14.294462], [9.844218, 1.452968, 14.531332], [3.675559, 2.632848, 14.224986], [7.864696, 1.264156, 12.357966], [1.618082, 2.393647, 12.364635], [9.541418, 3.470582, 12.339262], [3.298482, 4.6223, 12.334207], [5.600219, 2.955942, 12.267225], [9.812583, 1.517632, 10.343479], [3.587463, 2.64865, 10.346754], [3.059707, 6.621488, 10.351838], [8.114878, -0.707718, 10.363343], [7.55718, 3.254711, 10.328252], [3.254339, 4.632431, 8.332663], [8.427301, -2.656005, 8.404459], [7.844804, 1.2493, 8.36839], [1.632343, 2.40081, 8.292818], [9.552429, 3.535811, 8.39946], [8.123567, -0.673843, 6.387054], [7.588588, 3.283557, 6.143373], [9.985927, 1.368457, 6.012277], [3.717629, 2.599988, 6.392777], [2.947832, 6.672504, 6.416965], [2.91457, -0.071525, 16.672974], [8.469734, 5.571734, 16.670009], [5.731648, -0.113172, 16.617513], [5.654702, 2.798737, 16.38591], [5.730392, 5.633368, 16.696989], [4.334207, 1.337196, 18.548464], [7.131386, -1.510638, 18.565712], [4.282142, 7.007677, 18.565106], [7.099419, 4.140383, 18.587024], [4.31611, -1.482675, 18.649877], [5.709622, 2.730257, -0.010305], [5.711339, 5.560882, -0.000371], [2.895603, -0.090952, -0.009888], [8.550002, 5.536886, 0.001799], [5.736363, -0.094618, -0.006938], [7.109183, 4.110547, 1.985464], [4.3314, -1.50386, 1.949251], [4.303297, 1.291238, 1.995333], [7.146368, -1.514373, 2.007686], [4.323772, 6.976545, 2.023392], [8.529503, 5.53047, 3.911591], [5.742299, -0.164163, 3.99476], [0.030077, -0.0331, 4.222265], [5.781487, 5.561324, 3.912275], [2.920635, -0.106123, 3.948676], [5.886111, 0.986442, 14.23965], [5.264452, 4.870115, 14.260871], [1.902173, 0.429539, 14.299359], [4.196663, -1.37135, 14.531789], [9.318945, 5.451337, 14.223765], [5.046651, 6.910796, 12.364763], [7.265253, 5.21496, 12.349984], [3.892424, 0.655079, 12.352996], [6.118686, -1.021507, 12.34305], [-0.043355, 0.123676, 12.277647], [4.14999, -1.286431, 10.352186], [9.247557, 5.48565, 10.362872], [5.861134, 0.970672, 10.358548], [5.267791, 4.948684, 10.339942], [1.920276, 0.427923, 10.342027], [6.126841, -0.993883, 8.389255], [5.54487, 2.961143, 8.415304], [4.989502, 6.923711, 8.300965], [7.229728, 5.282909, 8.352996], [3.864681, 0.642385, 8.331126], [5.108919, 4.950752, 6.36207], [1.88923, 0.425399, 6.33519], [4.139777, -1.405142, 6.112705], [9.35796, 5.643584, 6.423251], [5.802964, 0.886258, 6.411661]]}, "relaxed_by_dft_angstrom": {"symbols": ["Al", "Al", "Al", "Al", "Al", "Al", "Al", "Al", "Al", "Al", "Al", "Al", "Al", "Al", "Al", "Al", "Al", "Al", "Al", "Al", "Al", "Al", "Al", "Al", "Al", "Al", "Al", "Al", "Al", "Al", "Al", "Al", "Al", "Al", "Al", "Al", "Al", "Al", "Al", "Al", "Al", "Al", "Al", "Al", "Al", "Al", "Pb", "Al", "Al", "Al", "Al", "Al", "Al", "Al", "Al", "Al", "Al", "Al", "Al", "Al", "Al", "Al", "Al", "Al", "Al", "Al", "Al", "Al", "Al", "Al", "Al", "Al", "Al", "Al", "Al", "Al", "Al", "Al", "Al", "Al", "Al", "Al", "Al", "Al", "Al", "Al", "Al", "Al", "Al", "Al", "Al", "Al", "Al", "Al", "Al", "Al", "Al", "Al", "Al", "Al"], "cell": [[8.470856, -2.823619, 0.0], [2.823619, 8.470856, 0.0], [0.0, 0.0, 20.58118]], "positions": [[8.560491, 2.759994, 16.66647], [2.826195, 2.753881, 16.671367], [2.902808, 5.535675, 16.63112], [8.495949, -2.85995, 16.37689], [8.546765, -0.014199, 16.692084], [9.975571, 4.166771, 18.562107], [4.315178, 4.134418, 18.570794], [7.107752, 1.360906, 18.567386], [1.452325, 1.316475, 18.57566], [9.957352, 1.344913, 18.65276], [8.545193, -2.909507, -0.006985], [8.524554, -0.084305, -0.009371], [8.546326, 2.756091, 0.003503], [2.905099, 2.705082, -0.016468], [2.928553, 5.568866, -0.010432], [1.454702, 1.299751, 2.000702], [9.996465, 1.301264, 1.883133], [10.021596, 4.169284, 1.996939], [4.312816, 4.128668, 1.997931], [7.10028, 1.330205, 1.999911], [2.807634, 2.730843, 3.918507], [2.956481, 5.524548, 3.982702], [5.556633, 2.701002, 4.107632], [8.542835, -0.048755, 3.902668], [8.673937, 2.677633, 3.751438], [3.065167, 6.625518, 14.24405], [8.089734, -0.781363, 14.253579], [7.547243, 3.247921, 14.28078], [9.840967, 1.475526, 14.535698], [3.669201, 2.625386, 14.222416], [7.866118, 1.260591, 12.35165], [1.618577, 2.394637, 12.350385], [9.544255, 3.472269, 12.340755], [3.294769, 4.621165, 12.337169], [5.597929, 2.941929, 12.256478], [9.812636, 1.530125, 10.336615], [3.586772, 2.64276, 10.339097], [3.055355, 6.611801, 10.343018], [8.112268, -0.712563, 10.34629], [7.56811, 3.247421, 10.315883], [3.26883, 4.628922, 8.325811], [8.426999, -2.675131, 8.402145], [7.859776, 1.229206, 8.359493], [1.636497, 2.396988, 8.315308], [9.579916, 3.518788, 8.365878], [8.132073, -0.713763, 6.405004], [7.575084, 3.27141, 6.185241], [9.979043, 1.383347, 6.032268], [3.705716, 2.59897, 6.39178], [2.997505, 6.664021, 6.39876], [2.913201, -0.065203, 16.665701], [8.473721, 5.572127, 16.672043], [5.726637, -0.114359, 16.629491], [5.677866, 2.784442, 16.380504], [5.723958, 5.629059, 16.69187], [4.330073, 1.341302, 18.556221], [7.136075, -1.513976, 18.568066], [4.286545, 7.006793, 18.56419], [7.101044, 4.139824, 18.58386], [4.310174, -1.482178, 18.649813], [5.717652, 2.730494, 0.001022], [5.70635, 5.56342, 0.005594], [2.893749, -0.075013, -0.006014], [8.545283, 5.538874, 0.003677], [5.738668, -0.088604, -0.007788], [7.109097, 4.122714, 2.010978], [4.318452, -1.489758, 1.939332], [4.311353, 1.315308, 1.998011], [7.142547, -1.516784, 2.005823], [4.308334, 6.994316, 2.028295], [8.52105, 5.559407, 3.908373], [5.72865, -0.133499, 3.970671], [0.043213, -0.057268, 4.2231], [5.759045, 5.596511, 3.910708], [2.918803, -0.076459, 3.940737], [5.891601, 0.979002, 14.243339], [5.267809, 4.860974, 14.25177], [1.89811, 0.424871, 14.284764], [4.194244, -1.352852, 14.536985], [9.312491, 5.44895, 14.221065], [5.044527, 6.901331, 12.361489], [7.265959, 5.214588, 12.341122], [3.898688, 0.647829, 12.352073], [6.118063, -1.025038, 12.337014], [-0.04974, 0.116275, 12.268906], [4.152062, -1.291704, 10.343671], [9.245534, 5.477849, 10.339837], [5.867185, 0.955854, 10.340749], [5.267239, 4.940209, 10.334659], [1.924593, 0.417267, 10.340339], [6.121239, -1.011911, 8.360694], [5.542294, 2.945083, 8.423043], [5.007179, 6.91999, 8.303814], [7.236821, 5.282037, 8.3505], [3.878418, 0.638969, 8.321193], [5.133341, 4.947431, 6.369209], [1.893977, 0.430614, 6.342314], [4.152921, -1.368129, 6.094972], [9.355696, 5.603275, 6.41635], [5.824421, 0.880844, 6.406712]]}}, {"cell": "Σ5(100) twist boundary with one Pb", "site": "in place of one Al, 0.3 Å from site 3, with like sites only 2.79 Å apart, 12 neighbours at 2.85–3.11 Å and the next at 3.82", "energy_from_the_grain_eV": -0.078, "k_mesh": [6, 6, 3], "energy_eV": -65414.78156788889, "stress_GPa": [[-1.0035, 0.0428, 0.1767], [0.0428, -0.9857, -0.2625], [0.1767, -0.2625, -0.8668]], "total_site_moment_bohr_magnetons": 0.0, "start_made_by": "relaxation in the learned potential PET-OMat", "start_angstrom": {"symbols": ["Al", "Al", "Al", "Al", "Al", "Al", "Al", "Al", "Al", "Al", "Al", "Al", "Al", "Al", "Al", "Al", "Al", "Al", "Al", "Al", "Al", "Al", "Al", "Al", "Al", "Al", "Al", "Al", "Al", "Al", "Al", "Al", "Al", "Al", "Al", "Al", "Al", "Al", "Al", "Al", "Al", "Al", "Pb", "Al", "Al", "Al", "Al", "Al", "Al", "Al", "Al", "Al", "Al", "Al", "Al", "Al", "Al", "Al", "Al", "Al", "Al", "Al", "Al", "Al", "Al", "Al", "Al", "Al", "Al", "Al", "Al", "Al", "Al", "Al", "Al", "Al", "Al", "Al", "Al", "Al", "Al", "Al", "Al", "Al", "Al", "Al", "Al", "Al", "Al", "Al", "Al", "Al", "Al", "Al", "Al", "Al", "Al", "Al", "Al", "Al"], "cell": [[8.470856, -2.823619, 0.0], [2.823619, 8.470856, 0.0], [0.0, 0.0, 20.58118]], "positions": [[8.567437, 2.770593, 16.680215], [2.830613, 2.765034, 16.689658], [2.908867, 5.548472, 16.641898], [8.483728, -2.843115, 16.403103], [8.560298, -0.002836, 16.706452], [9.980515, 4.183, 18.568902], [4.317088, 4.153467, 18.577777], [7.11323, 1.371539, 18.576429], [1.458912, 1.332106, 18.596488], [9.96894, 1.362571, 18.659708], [8.548296, -2.901569, 0.00229], [8.53895, -0.069298, 0.001669], [8.551714, 2.766342, -0.005251], [2.911352, 2.726364, -0.004109], [2.933316, 5.585714, -0.002629], [1.485628, 1.304424, 1.989815], [9.997939, 1.35139, 1.909664], [10.002348, 4.157169, 2.016137], [4.334991, 4.143337, 1.998628], [7.117286, 1.345971, 1.989026], [2.865936, 2.747415, 3.885711], [2.976985, 5.560041, 3.969517], [5.63412, 2.7005, 4.122967], [8.586888, -0.041593, 3.842909], [8.59221, 2.710204, 3.871939], [3.071387, 6.622388, 14.261143], [8.087469, -0.777987, 14.272286], [7.557658, 3.234782, 14.296241], [9.849531, 1.449617, 14.546736], [3.673992, 2.613611, 14.246435], [7.865865, 1.255447, 12.342644], [1.622199, 2.374152, 12.378735], [9.556365, 3.469101, 12.366336], [3.312494, 4.614146, 12.369023], [5.592874, 2.945947, 12.2889], [9.855199, 1.518979, 10.402294], [3.596662, 2.631739, 10.371479], [3.070461, 6.624619, 10.360911], [8.107138, -0.729683, 10.38078], [7.546704, 3.29148, 10.392269], [3.188709, 4.622358, 8.316309], [8.431974, -2.639207, 8.4001], [7.908802, 1.375696, 8.03491], [1.694265, 2.288955, 8.322552], [9.590939, 3.65738, 8.412007], [8.085503, -0.903721, 6.229913], [7.40616, 3.529684, 6.055988], [9.962463, 1.381548, 5.894762], [3.63401, 2.581597, 6.382686], [2.970753, 6.630419, 6.407175], [2.923498, -0.052851, 16.685445], [8.47569, 5.589402, 16.688773], [5.738636, -0.096729, 16.632215], [5.664294, 2.806299, 16.398179], [5.73355, 5.649828, 16.713325], [4.33819, 1.35646, 18.566124], [7.141288, -1.495876, 18.579105], [4.287888, 7.0249, 18.577362], [7.104157, 4.154573, 18.594376], [4.323645, -1.462603, 18.661451], [5.712483, 2.747879, -0.005127], [5.715197, 5.581907, 0.000971], [2.91004, -0.063461, 0.000676], [8.555295, 5.551003, 0.004158], [5.750404, -0.074981, 0.003935], [7.118623, 4.132105, 1.981542], [4.329134, -1.490875, 1.942858], [4.340334, 1.319416, 2.004739], [7.157881, -1.533282, 1.99437], [4.323141, 7.003162, 2.022007], [8.50545, 5.524688, 3.926592], [5.769111, -0.180264, 3.93283], [0.045164, -0.076468, 4.194686], [5.77844, 5.582111, 3.913455], [2.949728, -0.079645, 3.947115], [5.895269, 0.984749, 14.245712], [5.273031, 4.857065, 14.289142], [1.899775, 0.415223, 14.31223], [4.20324, -1.365975, 14.549616], [9.324102, 5.444221, 14.246652], [5.050277, 6.890924, 12.380699], [7.260361, 5.216513, 12.386424], [3.89347, 0.634338, 12.364867], [6.112744, -1.02962, 12.36263], [-0.040055, 0.110869, 12.29603], [4.150177, -1.336713, 10.338005], [9.244711, 5.499775, 10.39501], [5.84012, 0.949945, 10.366861], [5.251384, 4.930061, 10.341397], [1.938555, 0.388142, 10.361031], [6.07018, -1.084192, 8.313125], [5.470868, 3.001803, 8.36653], [5.013708, 6.882897, 8.293304], [7.213994, 5.16359, 8.293684], [3.908375, 0.618265, 8.331402], [5.101592, 4.892424, 6.346375], [1.907551, 0.348774, 6.339957], [4.151084, -1.459537, 6.089719], [9.29489, 5.463841, 6.411435], [5.702416, 0.896143, 6.280328]]}, "relaxed_by_dft_angstrom": {"symbols": ["Al", "Al", "Al", "Al", "Al", "Al", "Al", "Al", "Al", "Al", "Al", "Al", "Al", "Al", "Al", "Al", "Al", "Al", "Al", "Al", "Al", "Al", "Al", "Al", "Al", "Al", "Al", "Al", "Al", "Al", "Al", "Al", "Al", "Al", "Al", "Al", "Al", "Al", "Al", "Al", "Al", "Al", "Pb", "Al", "Al", "Al", "Al", "Al", "Al", "Al", "Al", "Al", "Al", "Al", "Al", "Al", "Al", "Al", "Al", "Al", "Al", "Al", "Al", "Al", "Al", "Al", "Al", "Al", "Al", "Al", "Al", "Al", "Al", "Al", "Al", "Al", "Al", "Al", "Al", "Al", "Al", "Al", "Al", "Al", "Al", "Al", "Al", "Al", "Al", "Al", "Al", "Al", "Al", "Al", "Al", "Al", "Al", "Al", "Al", "Al"], "cell": [[8.470856, -2.823619, 0.0], [2.823619, 8.470856, 0.0], [0.0, 0.0, 20.58118]], "positions": [[8.567314, 2.775277, 16.677092], [2.829607, 2.769381, 16.685919], [2.903822, 5.548972, 16.64978], [8.506087, -2.846831, 16.386579], [8.548097, -0.000742, 16.696558], [9.980373, 4.183361, 18.572566], [4.318787, 4.149044, 18.579202], [7.115519, 1.374202, 18.57833], [1.454441, 1.334407, 18.589435], [9.960023, 1.358583, 18.66299], [8.549811, -2.902329, 0.00529], [8.533868, -0.069586, 0.009435], [8.552339, 2.769165, 0.004488], [2.904001, 2.727797, 0.005446], [2.927296, 5.580037, 0.003296], [1.471566, 1.311411, 2.002305], [9.982483, 1.3478, 1.927644], [9.996435, 4.157685, 2.02823], [4.332878, 4.135916, 2.001835], [7.121028, 1.355987, 2.008904], [2.863491, 2.742416, 3.893234], [2.972859, 5.551798, 3.962863], [5.663177, 2.725834, 4.154802], [8.569667, -0.030969, 3.869838], [8.592246, 2.724311, 3.912713], [3.074553, 6.615461, 14.260158], [8.099261, -0.785248, 14.256609], [7.555356, 3.232705, 14.285346], [9.850143, 1.46822, 14.551529], [3.671472, 2.608019, 14.239857], [7.86938, 1.250224, 12.340386], [1.630528, 2.374882, 12.363107], [9.553438, 3.471219, 12.361104], [3.299053, 4.609902, 12.361299], [5.586008, 2.933154, 12.276705], [9.850332, 1.523001, 10.389586], [3.594851, 2.628567, 10.344522], [3.054164, 6.610143, 10.353151], [8.110931, -0.747981, 10.371447], [7.547504, 3.286696, 10.382019], [3.222535, 4.62627, 8.321185], [8.433506, -2.673596, 8.401633], [7.911458, 1.33209, 8.070263], [1.697821, 2.297514, 8.307555], [9.584757, 3.619439, 8.366674], [8.100098, -0.927898, 6.252416], [7.405713, 3.532047, 6.115485], [9.983352, 1.406429, 5.903483], [3.641776, 2.592033, 6.388285], [2.990674, 6.637959, 6.393665], [2.918318, -0.04504, 16.678488], [8.481011, 5.593377, 16.687], [5.727751, -0.093455, 16.647441], [5.683362, 2.797862, 16.389626], [5.727406, 5.645661, 16.703842], [4.33223, 1.359218, 18.571456], [7.143436, -1.497065, 18.580091], [4.289568, 7.023664, 18.57401], [7.105116, 4.154542, 18.589258], [4.315305, -1.465207, 18.662061], [5.72257, 2.745989, 0.002398], [5.709103, 5.578191, 0.003509], [2.904079, -0.056567, 0.001297], [8.552086, 5.550004, 0.008128], [5.748592, -0.073922, 0.00538], [7.118407, 4.132285, 1.998797], [4.320775, -1.49386, 1.938388], [4.339767, 1.325739, 2.011987], [7.153977, -1.526797, 2.002821], [4.311871, 7.006567, 2.019968], [8.499536, 5.530537, 3.928491], [5.75314, -0.169608, 3.930868], [0.049726, -0.061712, 4.208592], [5.766123, 5.58559, 3.911895], [2.935914, -0.08066, 3.93732], [5.9032, 0.973257, 14.24918], [5.275518, 4.851564, 14.273885], [1.90232, 0.40771, 14.292531], [4.203304, -1.351036, 14.559637], [9.321097, 5.441347, 14.240433], [5.047003, 6.886914, 12.368082], [7.263277, 5.211748, 12.371325], [3.90458, 0.628229, 12.361284], [6.117254, -1.039333, 12.353874], [-0.0471, 0.10668, 12.279761], [4.150328, -1.326037, 10.339111], [9.235639, 5.479878, 10.357002], [5.84044, 0.937727, 10.359167], [5.250032, 4.927141, 10.340107], [1.939384, 0.39422, 10.35202], [6.071544, -1.091915, 8.305767], [5.490295, 3.0021, 8.363667], [5.005179, 6.892442, 8.311304], [7.213903, 5.203587, 8.306675], [3.908726, 0.614144, 8.313007], [5.103245, 4.912821, 6.353628], [1.920579, 0.35888, 6.343621], [4.155719, -1.430636, 6.073167], [9.280968, 5.453373, 6.416072], [5.728762, 0.916193, 6.28119]]}}], "run_times": ["r²SCAN equation of state in the DFT code (1 atoms): 5 s on 16 vCPUs (AMD EPYC).", "vibrations with the learned potential PET-OMat (108 atoms): 67 s on 16 vCPUs (Intel Xeon).", "search for sites, and vibrations, with the learned potential PET-OMat, 4 runs (88 to 108 atoms): 82 to 263 s each on 16 vCPUs (AMD EPYC).", "r²SCAN relaxation, 14 runs (88 to 108 atoms): 35 to 520 s each on 16 vCPUs (AMD EPYC, Intel Xeon).", "search for the boundary's structure with the learned potential PET-OMat, 3 runs (88 to 100 atoms): 37 to 52 s each on 16 vCPUs (Intel Xeon)."]}